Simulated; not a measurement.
{"material": "V in Ir at 850 K", "family": "solutes at the grain boundaries of liners, plugs and other chip metals", "design": {"metal": "Ir", "solute": "V", "kelvin": 850}, "subject": "A solute's segregation to high-angle grain boundaries of a metal", "method": "The DFT code: r²SCAN with PAW at 420 eV and Gaussian smearing of 0.2 eV, extrapolated to none, with spin where the host is Co, and a starting spin on solutes that may keep one. One solute lies in a crystal of 96 to 128 atoms, or at one of three high-angle boundaries in a periodic bicrystal of 80 to 112. The learned potential PET-OMat (or PET-MAD, for Ti, and for O and F in Co, Mo and W) picks up to four sites at each, and DFT relaxes them. The boundaries' widths, the harmonic vibrations and the thermal expansion come from such a potential. White and Coghlan's isotherm combines the sites. Each energy is corrected, from DFT's stress, for the strain that the cell would release if the grain could swell or the boundary widen. The boundary's stiffness is the potential's.", "check_against_measurements": {"summary": "No usable free energy of one solute was found measured in any of these metals, so the checks are on others. On fourteen pairs in Cu, Ni, Al, Pt and Nb, the change between two solutes was 0.28 eV off, against 0.46 for predicting no change, and on ten in Fe it was 0.55 against 0.35, mostly since P and S were 1.1 and 0.7 eV too strong, with nearly every large change in the right direction. The measured values were about 0.6 of ours, so the error grows with the strength. Four pairs in hcp metals were checked, which is too few for a verdict. Ca and Y in Mg (−0.37 and −0.25 eV) were near the −0.32 and −0.27 that we derived from single boundaries' profiles (Mouhib 2024, whose own value from the peak is about −0.16, and Robson 2016). Co and Cr in Zr were too strong by 1.2 and 0.5 eV, against tracer diffusion's −0.07 and 0 (Corvalán Moya 2007), and the cause is unchecked. In an as-grown Ru film, which needn't be at equilibrium, one impurity that segregates in our calculation wasn't enriched at the boundaries (Wang and co-workers). Nothing checks the deepest site or the added volume, and the clean boundaries' energies, which the reports print, failed a check against hot metals, by threefold in W and Mo.", "properties": {"free energy of segregation to the boundaries": {"bar": "unchecked", "least_change_taken_as_resolved": "0.7 eV"}}, "failed": {"a clean boundary's energy": "an error in a change of 0.60 in the logarithm, against a bar of 0.30 and 0.50 for predicting no change"}}, "limits": "Three ordered boundaries stand for a polycrystal's. The sites fill independently, so solutes neither attract nor repel one another, beyond their own images 5 to 10 Å away. Whether the solute would dissolve or precipitate isn't tested. A site is set aside if the boundary rebuilds around it and stays so without the solute. In the small cell one grain can slide about 1 Å towards a solute. Such sites are kept, and their number is rough. A solute with no preference comes out near −0.05 eV, since the sites that are counted can make several monolayers. The boundaries in Ti, hcp Co and Au include twins or other boundaries of low energy, since some that are more general rebuild in the potential. r²SCAN in the DFT code gives hcp Co a fault of −75 mJ/m², against a measured 27 (Korner 1983), and magnetises Pd, which is held nonmagnetic here. The causes are unchecked. A solute with spin starts from one state in each cell, and no lower one is sought. In test cells of non-magnetic metals, of which only Cu's had a grain boundary, other starts lowered none by more than 0.13 eV, except Co in Au (0.7 eV). At the twist boundaries of Ti and hcp Co, the k-mesh lacks some of the cell's symmetry along its long axis, which the DFT code may warn of. The effect wasn't measured.", "values": [{"property": "volume that one dissolved atom adds", "value": -1.457, "unit": "Å³"}, {"property": "free energy of segregation to the boundaries", "value": -0.155, "unit": "eV"}, {"property": "segregation energy at the deepest site that was calculated", "value": -0.248, "unit": "eV"}], "free_energy_of_segregation_eV_by_kelvin": {"400": -0.182, "500": -0.174, "600": -0.168, "700": -0.162, "800": -0.157, "900": -0.154}, "report": "Ir is fcc here, with a = 3.844 Å and a bulk modulus of 377 GPa.\nIn the grain, V (in place of one Ir, 12 neighbours at 2.69 Å and the next at 3.84) changes the volume by -1.46 Å³, or -10% of one Ir atom's. The learned potential PET-OMat relaxed that cell, and r²SCAN's forces on it were too small to ask for a further step.\nThe energy to move one V from the grain to each site, without vibrations, so that a negative one attracts it. The learned potential PET-OMat picked and first relaxed these sites, and r²SCAN in the DFT code relaxed them further wherever its forces asked for that. A site's number names a place in that clean boundary, and is the same for every solute in this metal. Its count can take in other sites that are nearly alike.\n  Σ5(210) tilt, clean 1.67 J/m² at 0 K:\n    -0.19 eV, counted as 6.1 sites/nm² (in place of one Ir, 0.1 Å from site 7, 12 neighbours at 2.52–2.77 Å and the next at 3.73)\n    -0.08 eV, counted as 6.1 sites/nm² (in place of one Ir, 0.1 Å from site 6, 12 neighbours at 2.55–2.83 Å and the next at 3.74)\n    -0.05 eV, counted as 6.1 sites/nm² (in place of one Ir, 0.0 Å from site 2, 10 neighbours at 2.34–2.85 Å and the next at 3.66)\n  Σ9(221) tilt, clean 1.33 J/m² at 0 K:\n    -0.25 eV, counted as 9.0 sites/nm² (in place of one Ir, 0.1 Å from site 6, with like sites only 2.70 Å apart, 12 neighbours at 2.58–2.76 Å and the next at 3.77)\n    -0.01 eV, counted as 9.0 sites/nm² (in place of one Ir, 0.0 Å from site 5, with like sites only 2.72 Å apart, 12 neighbours at 2.63–2.72 Å and the next at 3.79)\n    +0.22 eV, counted as 9.0 sites/nm² (in place of one Ir, 0.0 Å from site 4, with like sites only 2.72 Å apart, 11 neighbours at 2.66–2.69 Å and the next at 3.80)\n  Σ5(100) twist, clean 1.35 J/m² at 0 K:\n    -0.20 eV, counted as 21.7 sites/nm² (in place of one Ir, 0.1 Å from site 3, with like sites only 2.70 Å apart, 12 neighbours at 2.58–2.78 Å and the next at 3.80)\n    +0.17 eV, counted as 21.7 sites/nm² (in place of one Ir, 0.0 Å from site 1, with like sites only 2.50 Å apart, 10 neighbours at 2.43–2.77 Å and the next at 3.48)\n    +0.28 eV, counted as 2.7 sites/nm² (in place of one Ir, 0.0 Å from site 4, 12 neighbours at 2.68–2.69 Å and the next at 3.81)\nTo the three boundaries together, at 850 K and a quarter of a monolayer, the free energy of segregation is -0.16 eV. It would be -0.20 without the vibrations and thermal expansion, which are the learned potential's, on the structures that it relaxed.", "cells": [{"cell": "clean grain", "k_mesh": [6, 6, 6], "energy_eV": -1290461.7079003535, "stress_GPa": [[-0.1337, -0.0, -0.0], [-0.0, -0.1337, 0.0], [-0.0, 0.0, -0.1337]], "total_site_moment_bohr_magnetons": 0.0, "start_made_by": "the ideal lattice", "start_angstrom": {"symbols": ["Ir", "Ir", "Ir", "Ir", "Ir", "Ir", "Ir", "Ir", "Ir", "Ir", "Ir", "Ir", "Ir", "Ir", "Ir", "Ir", "Ir", "Ir", "Ir", "Ir", "Ir", "Ir", "Ir", "Ir", "Ir", "Ir", "Ir", "Ir", "Ir", "Ir", "Ir", "Ir", "Ir", "Ir", "Ir", "Ir", "Ir", "Ir", "Ir", "Ir", "Ir", "Ir", "Ir", "Ir", "Ir", "Ir", "Ir", "Ir", "Ir", "Ir", "Ir", "Ir", "Ir", "Ir", "Ir", "Ir", "Ir", "Ir", "Ir", "Ir", "Ir", "Ir", "Ir", "Ir", "Ir", "Ir", "Ir", "Ir", "Ir", "Ir", "Ir", "Ir", "Ir", "Ir", "Ir", "Ir", "Ir", "Ir", "Ir", "Ir", "Ir", "Ir", "Ir", "Ir", "Ir", "Ir", "Ir", "Ir", "Ir", "Ir", "Ir", "Ir", "Ir", "Ir", "Ir", "Ir", "Ir", "Ir", "Ir", "Ir", "Ir", "Ir", "Ir", "Ir", "Ir", "Ir", "Ir", "Ir"], "cell": [[11.5329, 0.0, 0.0], [0.0, 11.5329, 0.0], [0.0, 0.0, 11.5329]], "positions": [[0.0, 0.0, 0.0], [0.0, 1.92215, 1.92215], [1.92215, 0.0, 1.92215], [1.92215, 1.92215, 0.0], [0.0, 0.0, 3.8443], [0.0, 1.92215, 5.76645], [1.92215, 0.0, 5.76645], [1.92215, 1.92215, 3.8443], [0.0, 0.0, 7.6886], [0.0, 1.92215, 9.61075], [1.92215, 0.0, 9.61075], [1.92215, 1.92215, 7.6886], [0.0, 3.8443, 0.0], [0.0, 5.76645, 1.92215], [1.92215, 3.8443, 1.92215], [1.92215, 5.76645, 0.0], [0.0, 3.8443, 3.8443], [0.0, 5.76645, 5.76645], [1.92215, 3.8443, 5.76645], [1.92215, 5.76645, 3.8443], [0.0, 3.8443, 7.6886], [0.0, 5.76645, 9.61075], [1.92215, 3.8443, 9.61075], [1.92215, 5.76645, 7.6886], [0.0, 7.6886, 0.0], [0.0, 9.61075, 1.92215], [1.92215, 7.6886, 1.92215], [1.92215, 9.61075, 0.0], [0.0, 7.6886, 3.8443], [0.0, 9.61075, 5.76645], [1.92215, 7.6886, 5.76645], [1.92215, 9.61075, 3.8443], [0.0, 7.6886, 7.6886], [0.0, 9.61075, 9.61075], [1.92215, 7.6886, 9.61075], [1.92215, 9.61075, 7.6886], [3.8443, 0.0, 0.0], [3.8443, 1.92215, 1.92215], [5.76645, 0.0, 1.92215], [5.76645, 1.92215, 0.0], [3.8443, 0.0, 3.8443], [3.8443, 1.92215, 5.76645], [5.76645, 0.0, 5.76645], [5.76645, 1.92215, 3.8443], [3.8443, 0.0, 7.6886], [3.8443, 1.92215, 9.61075], [5.76645, 0.0, 9.61075], [5.76645, 1.92215, 7.6886], [3.8443, 3.8443, 0.0], [3.8443, 5.76645, 1.92215], [5.76645, 3.8443, 1.92215], [5.76645, 5.76645, 0.0], [3.8443, 3.8443, 3.8443], [3.8443, 5.76645, 5.76645], [5.76645, 3.8443, 5.76645], [5.76645, 5.76645, 3.8443], [3.8443, 3.8443, 7.6886], [3.8443, 5.76645, 9.61075], [5.76645, 3.8443, 9.61075], [5.76645, 5.76645, 7.6886], [3.8443, 7.6886, 0.0], [3.8443, 9.61075, 1.92215], [5.76645, 7.6886, 1.92215], [5.76645, 9.61075, 0.0], [3.8443, 7.6886, 3.8443], [3.8443, 9.61075, 5.76645], [5.76645, 7.6886, 5.76645], [5.76645, 9.61075, 3.8443], [3.8443, 7.6886, 7.6886], [3.8443, 9.61075, 9.61075], [5.76645, 7.6886, 9.61075], [5.76645, 9.61075, 7.6886], [7.6886, 0.0, 0.0], [7.6886, 1.92215, 1.92215], [9.61075, 0.0, 1.92215], [9.61075, 1.92215, 0.0], [7.6886, 0.0, 3.8443], [7.6886, 1.92215, 5.76645], [9.61075, 0.0, 5.76645], [9.61075, 1.92215, 3.8443], [7.6886, 0.0, 7.6886], [7.6886, 1.92215, 9.61075], [9.61075, 0.0, 9.61075], [9.61075, 1.92215, 7.6886], [7.6886, 3.8443, 0.0], [7.6886, 5.76645, 1.92215], [9.61075, 3.8443, 1.92215], [9.61075, 5.76645, 0.0], [7.6886, 3.8443, 3.8443], [7.6886, 5.76645, 5.76645], [9.61075, 3.8443, 5.76645], [9.61075, 5.76645, 3.8443], [7.6886, 3.8443, 7.6886], [7.6886, 5.76645, 9.61075], [9.61075, 3.8443, 9.61075], [9.61075, 5.76645, 7.6886], [7.6886, 7.6886, 0.0], [7.6886, 9.61075, 1.92215], [9.61075, 7.6886, 1.92215], [9.61075, 9.61075, 0.0], [7.6886, 7.6886, 3.8443], [7.6886, 9.61075, 5.76645], [9.61075, 7.6886, 5.76645], [9.61075, 9.61075, 3.8443], [7.6886, 7.6886, 7.6886], [7.6886, 9.61075, 9.61075], [9.61075, 7.6886, 9.61075], [9.61075, 9.61075, 7.6886]]}, "relaxed_by_dft_angstrom": {"symbols": ["Ir", "Ir", "Ir", "Ir", "Ir", "Ir", "Ir", "Ir", "Ir", "Ir", "Ir", "Ir", "Ir", "Ir", "Ir", "Ir", "Ir", "Ir", "Ir", "Ir", "Ir", "Ir", "Ir", "Ir", "Ir", "Ir", "Ir", "Ir", "Ir", "Ir", "Ir", "Ir", "Ir", "Ir", "Ir", "Ir", "Ir", "Ir", "Ir", "Ir", "Ir", "Ir", "Ir", "Ir", "Ir", "Ir", "Ir", "Ir", "Ir", "Ir", "Ir", "Ir", "Ir", "Ir", "Ir", "Ir", "Ir", "Ir", "Ir", "Ir", "Ir", "Ir", "Ir", "Ir", "Ir", "Ir", "Ir", "Ir", "Ir", "Ir", "Ir", "Ir", "Ir", "Ir", "Ir", "Ir", "Ir", "Ir", "Ir", "Ir", "Ir", "Ir", "Ir", "Ir", "Ir", "Ir", "Ir", "Ir", "Ir", "Ir", "Ir", "Ir", "Ir", "Ir", "Ir", "Ir", "Ir", "Ir", "Ir", "Ir", "Ir", "Ir", "Ir", "Ir", "Ir", "Ir", "Ir", "Ir"], "cell": [[11.5329, 0.0, 0.0], [0.0, 11.5329, 0.0], [0.0, 0.0, 11.5329]], "positions": [[-0.0, -0.0, -0.0], [-0.0, 1.92215, 1.92215], [1.92215, -0.0, 1.92215], [1.92215, 1.92215, -0.0], [-0.0, -0.0, 3.8443], [-0.0, 1.92215, 5.76645], [1.92215, -0.0, 5.76645], [1.92215, 1.92215, 3.8443], [-0.0, -0.0, 7.6886], [-0.0, 1.92215, 9.61075], [1.92215, -0.0, 9.61075], [1.92215, 1.92215, 7.6886], [-0.0, 3.8443, -0.0], [-0.0, 5.76645, 1.92215], [1.92215, 3.8443, 1.92215], [1.92215, 5.76645, -0.0], [-0.0, 3.8443, 3.8443], [-0.0, 5.76645, 5.76645], [1.92215, 3.8443, 5.76645], [1.92215, 5.76645, 3.8443], [-0.0, 3.8443, 7.6886], [-0.0, 5.76645, 9.61075], [1.92215, 3.8443, 9.61075], [1.92215, 5.76645, 7.6886], [-0.0, 7.6886, -0.0], [-0.0, 9.61075, 1.92215], [1.92215, 7.6886, 1.92215], [1.92215, 9.61075, -0.0], [-0.0, 7.6886, 3.8443], [-0.0, 9.61075, 5.76645], [1.92215, 7.6886, 5.76645], [1.92215, 9.61075, 3.8443], [-0.0, 7.6886, 7.6886], [-0.0, 9.61075, 9.61075], [1.92215, 7.6886, 9.61075], [1.92215, 9.61075, 7.6886], [3.8443, -0.0, -0.0], [3.8443, 1.92215, 1.92215], [5.76645, -0.0, 1.92215], [5.76645, 1.92215, -0.0], [3.8443, -0.0, 3.8443], [3.8443, 1.92215, 5.76645], [5.76645, -0.0, 5.76645], [5.76645, 1.92215, 3.8443], [3.8443, -0.0, 7.6886], [3.8443, 1.92215, 9.61075], [5.76645, -0.0, 9.61075], [5.76645, 1.92215, 7.6886], [3.8443, 3.8443, -0.0], [3.8443, 5.76645, 1.92215], [5.76645, 3.8443, 1.92215], [5.76645, 5.76645, -0.0], [3.8443, 3.8443, 3.8443], [3.8443, 5.76645, 5.76645], [5.76645, 3.8443, 5.76645], [5.76645, 5.76645, 3.8443], [3.8443, 3.8443, 7.6886], [3.8443, 5.76645, 9.61075], [5.76645, 3.8443, 9.61075], [5.76645, 5.76645, 7.6886], [3.8443, 7.6886, -0.0], [3.8443, 9.61075, 1.92215], [5.76645, 7.6886, 1.92215], [5.76645, 9.61075, -0.0], [3.8443, 7.6886, 3.8443], [3.8443, 9.61075, 5.76645], [5.76645, 7.6886, 5.76645], [5.76645, 9.61075, 3.8443], [3.8443, 7.6886, 7.6886], [3.8443, 9.61075, 9.61075], [5.76645, 7.6886, 9.61075], [5.76645, 9.61075, 7.6886], [7.6886, -0.0, -0.0], [7.6886, 1.92215, 1.92215], [9.61075, -0.0, 1.92215], [9.61075, 1.92215, -0.0], [7.6886, -0.0, 3.8443], [7.6886, 1.92215, 5.76645], [9.61075, -0.0, 5.76645], [9.61075, 1.92215, 3.8443], [7.6886, -0.0, 7.6886], [7.6886, 1.92215, 9.61075], [9.61075, -0.0, 9.61075], [9.61075, 1.92215, 7.6886], [7.6886, 3.8443, -0.0], [7.6886, 5.76645, 1.92215], [9.61075, 3.8443, 1.92215], [9.61075, 5.76645, -0.0], [7.6886, 3.8443, 3.8443], [7.6886, 5.76645, 5.76645], [9.61075, 3.8443, 5.76645], [9.61075, 5.76645, 3.8443], [7.6886, 3.8443, 7.6886], [7.6886, 5.76645, 9.61075], [9.61075, 3.8443, 9.61075], [9.61075, 5.76645, 7.6886], [7.6886, 7.6886, -0.0], [7.6886, 9.61075, 1.92215], [9.61075, 7.6886, 1.92215], [9.61075, 9.61075, -0.0], [7.6886, 7.6886, 3.8443], [7.6886, 9.61075, 5.76645], [9.61075, 7.6886, 5.76645], [9.61075, 9.61075, 3.8443], [7.6886, 7.6886, 7.6886], [7.6886, 9.61075, 9.61075], [9.61075, 7.6886, 9.61075], [9.61075, 9.61075, 7.6886]]}}, {"cell": "grain with one V", "site": "in place of one Ir, 12 neighbours at 2.69 Å and the next at 3.84", "energy_from_the_grain_eV": 0.0, "dft_version": "0.2.0", "k_mesh": [6, 6, 6], "energy_eV": -1281432.1276165394, "stress_GPa": [[0.2248, -0.0, -0.0], [-0.0, 0.2248, -0.0], [-0.0, -0.0, 0.2248]], "total_site_moment_bohr_magnetons": 0.0, "start_made_by": "relaxation in the learned potential PET-OMat", "start_angstrom": {"symbols": ["V", "Ir", "Ir", "Ir", "Ir", "Ir", "Ir", "Ir", "Ir", "Ir", "Ir", "Ir", "Ir", "Ir", "Ir", "Ir", "Ir", "Ir", "Ir", "Ir", "Ir", "Ir", "Ir", "Ir", "Ir", "Ir", "Ir", "Ir", "Ir", "Ir", "Ir", "Ir", "Ir", "Ir", "Ir", "Ir", "Ir", "Ir", "Ir", "Ir", "Ir", "Ir", "Ir", "Ir", "Ir", "Ir", "Ir", "Ir", "Ir", "Ir", "Ir", "Ir", "Ir", "Ir", "Ir", "Ir", "Ir", "Ir", "Ir", "Ir", "Ir", "Ir", "Ir", "Ir", "Ir", "Ir", "Ir", "Ir", "Ir", "Ir", "Ir", "Ir", "Ir", "Ir", "Ir", "Ir", "Ir", "Ir", "Ir", "Ir", "Ir", "Ir", "Ir", "Ir", "Ir", "Ir", "Ir", "Ir", "Ir", "Ir", "Ir", "Ir", "Ir", "Ir", "Ir", "Ir", "Ir", "Ir", "Ir", "Ir", "Ir", "Ir", "Ir", "Ir", "Ir", "Ir", "Ir", "Ir"], "cell": [[11.5329, 0.0, 0.0], [0.0, 11.5329, 0.0], [0.0, 0.0, 11.5329]], "positions": [[0.001142, 0.002503, 0.005775], [0.001142, 1.901379, 1.904651], [1.900017, 0.002503, 1.904651], [1.900017, 1.901379, 0.005775], [0.001142, 0.002503, 3.844698], [0.001142, 1.92319, 5.772225], [1.921829, 0.002503, 5.772225], [1.922123, 1.923484, 3.844914], [0.001142, 0.002503, 7.699752], [0.001142, 1.901379, 9.6398], [1.900017, 0.002503, 9.6398], [1.922123, 1.923484, 7.699536], [0.001142, 3.841426, 0.005775], [0.001142, 5.768953, 1.926462], [1.922123, 3.841642, 1.926756], [1.921829, 5.768953, 0.005775], [0.001142, 3.859224, 3.862496], [0.001142, 5.768953, 5.772225], [1.926886, 3.844961, 5.772225], [1.926886, 5.768953, 3.848233], [0.001142, 3.859224, 7.681954], [0.001142, 5.768953, 9.617988], [1.922123, 3.841642, 9.617694], [1.926886, 5.768953, 7.696217], [0.001142, 7.69648, 0.005775], [0.001142, 9.636528, 1.904651], [1.922123, 7.696264, 1.926756], [1.900017, 9.636528, 0.005775], [0.001142, 7.678682, 3.862496], [0.001142, 9.614716, 5.772225], [1.926886, 7.692945, 5.772225], [1.922123, 9.614422, 3.844914], [0.001142, 7.678682, 7.681954], [0.001142, 9.636528, 9.6398], [1.922123, 7.696264, 9.617694], [1.922123, 9.614422, 7.699536], [3.840065, 0.002503, 0.005775], [3.840281, 1.923484, 1.926756], [5.767592, 0.002503, 1.926462], [5.767592, 1.92319, 0.005775], [3.857863, 0.002503, 3.862496], [3.8436, 1.928247, 5.772225], [5.767592, 0.002503, 5.772225], [5.767592, 1.928247, 3.848233], [3.857863, 0.002503, 7.681954], [3.840281, 1.923484, 9.617694], [5.767592, 0.002503, 9.617988], [5.767592, 1.928247, 7.696217], [3.857863, 3.859224, 0.005775], [3.8436, 5.768953, 1.931519], [5.767592, 3.844961, 1.931519], [5.767592, 5.768953, 0.005775], [3.843552, 3.844913, 3.848185], [3.847331, 5.768953, 5.772225], [5.767592, 3.848693, 5.772225], [5.767592, 5.768953, 3.851965], [3.843552, 3.844913, 7.696265], [3.8436, 5.768953, 9.612931], [5.767592, 3.844961, 9.612931], [5.767592, 5.768953, 7.692485], [3.857863, 7.678682, 0.005775], [3.840281, 9.614422, 1.926756], [5.767592, 7.692945, 1.931519], [5.767592, 9.614716, 0.005775], [3.843552, 7.692993, 3.848185], [3.8436, 9.609659, 5.772225], [5.767592, 7.689213, 5.772225], [5.767592, 9.609659, 3.848233], [3.843552, 7.692993, 7.696265], [3.840281, 9.614422, 9.617694], [5.767592, 7.692945, 9.612931], [5.767592, 9.609659, 7.696217], [7.695118, 0.002503, 0.005775], [7.694903, 1.923484, 1.926756], [9.635166, 0.002503, 1.904651], [9.635166, 1.901379, 0.005775], [7.677321, 0.002503, 3.862496], [7.691584, 1.928247, 5.772225], [9.613355, 0.002503, 5.772225], [9.613061, 1.923484, 3.844914], [7.677321, 0.002503, 7.681954], [7.694903, 1.923484, 9.617694], [9.635166, 0.002503, 9.6398], [9.613061, 1.923484, 7.699536], [7.677321, 3.859224, 0.005775], [7.691584, 5.768953, 1.931519], [9.613061, 3.841642, 1.926756], [9.613355, 5.768953, 0.005775], [7.691632, 3.844913, 3.848185], [7.687852, 5.768953, 5.772225], [9.608298, 3.844961, 5.772225], [9.608298, 5.768953, 3.848233], [7.691632, 3.844913, 7.696265], [7.691584, 5.768953, 9.612931], [9.613061, 3.841642, 9.617694], [9.608298, 5.768953, 7.696217], [7.677321, 7.678682, 0.005775], [7.694903, 9.614422, 1.926756], [9.613061, 7.696264, 1.926756], [9.635166, 9.636528, 0.005775], [7.691632, 7.692993, 3.848185], [7.691584, 9.609659, 5.772225], [9.608298, 7.692945, 5.772225], [9.613061, 9.614422, 3.844914], [7.691632, 7.692993, 7.696265], [7.694903, 9.614422, 9.617694], [9.613061, 7.696264, 9.617694], [9.613061, 9.614422, 7.699536]]}, "relaxed_by_dft_angstrom": {"symbols": ["V", "Ir", "Ir", "Ir", "Ir", "Ir", "Ir", "Ir", "Ir", "Ir", "Ir", "Ir", "Ir", "Ir", "Ir", "Ir", "Ir", "Ir", "Ir", "Ir", "Ir", "Ir", "Ir", "Ir", "Ir", "Ir", "Ir", "Ir", "Ir", "Ir", "Ir", "Ir", "Ir", "Ir", "Ir", "Ir", "Ir", "Ir", "Ir", "Ir", "Ir", "Ir", "Ir", "Ir", "Ir", "Ir", "Ir", "Ir", "Ir", "Ir", "Ir", "Ir", "Ir", "Ir", "Ir", "Ir", "Ir", "Ir", "Ir", "Ir", "Ir", "Ir", "Ir", "Ir", "Ir", "Ir", "Ir", "Ir", "Ir", "Ir", "Ir", "Ir", "Ir", "Ir", "Ir", "Ir", "Ir", "Ir", "Ir", "Ir", "Ir", "Ir", "Ir", "Ir", "Ir", "Ir", "Ir", "Ir", "Ir", "Ir", "Ir", "Ir", "Ir", "Ir", "Ir", "Ir", "Ir", "Ir", "Ir", "Ir", "Ir", "Ir", "Ir", "Ir", "Ir", "Ir", "Ir", "Ir"], "cell": [[11.5329, 0.0, 0.0], [0.0, 11.5329, 0.0], [0.0, 0.0, 11.5329]], "positions": [[0.001142, 0.002503, 0.005775], [0.001142, 1.901379, 1.904651], [1.900017, 0.002503, 1.904651], [1.900017, 1.901379, 0.005775], [0.001142, 0.002503, 3.844698], [0.001142, 1.92319, 5.772225], [1.921829, 0.002503, 5.772225], [1.922123, 1.923484, 3.844914], [0.001142, 0.002503, 7.699752], [0.001142, 1.901379, 9.6398], [1.900017, 0.002503, 9.6398], [1.922123, 1.923484, 7.699536], [0.001142, 3.841426, 0.005775], [0.001142, 5.768953, 1.926462], [1.922123, 3.841642, 1.926756], [1.921829, 5.768953, 0.005775], [0.001142, 3.859224, 3.862496], [0.001142, 5.768953, 5.772225], [1.926886, 3.844961, 5.772225], [1.926886, 5.768953, 3.848233], [0.001142, 3.859224, 7.681954], [0.001142, 5.768953, 9.617988], [1.922123, 3.841642, 9.617694], [1.926886, 5.768953, 7.696217], [0.001142, 7.69648, 0.005775], [0.001142, 9.636528, 1.904651], [1.922123, 7.696264, 1.926756], [1.900017, 9.636528, 0.005775], [0.001142, 7.678682, 3.862496], [0.001142, 9.614716, 5.772225], [1.926886, 7.692945, 5.772225], [1.922123, 9.614422, 3.844914], [0.001142, 7.678682, 7.681954], [0.001142, 9.636528, 9.6398], [1.922123, 7.696264, 9.617694], [1.922123, 9.614422, 7.699536], [3.840065, 0.002503, 0.005775], [3.840281, 1.923484, 1.926756], [5.767592, 0.002503, 1.926462], [5.767592, 1.92319, 0.005775], [3.857863, 0.002503, 3.862496], [3.8436, 1.928247, 5.772225], [5.767592, 0.002503, 5.772225], [5.767592, 1.928247, 3.848233], [3.857863, 0.002503, 7.681954], [3.840281, 1.923484, 9.617694], [5.767592, 0.002503, 9.617988], [5.767592, 1.928247, 7.696217], [3.857863, 3.859224, 0.005775], [3.8436, 5.768953, 1.931519], [5.767592, 3.844961, 1.931519], [5.767592, 5.768953, 0.005775], [3.843552, 3.844913, 3.848185], [3.847332, 5.768953, 5.772225], [5.767592, 3.848693, 5.772225], [5.767592, 5.768953, 3.851965], [3.843552, 3.844913, 7.696265], [3.8436, 5.768953, 9.612931], [5.767592, 3.844961, 9.612931], [5.767592, 5.768953, 7.692485], [3.857863, 7.678682, 0.005775], [3.840281, 9.614422, 1.926756], [5.767592, 7.692945, 1.931519], [5.767592, 9.614716, 0.005775], [3.843552, 7.692993, 3.848185], [3.8436, 9.609659, 5.772225], [5.767592, 7.689213, 5.772225], [5.767592, 9.609659, 3.848233], [3.843552, 7.692993, 7.696265], [3.840281, 9.614422, 9.617694], [5.767592, 7.692945, 9.612931], [5.767592, 9.609659, 7.696217], [7.695119, 0.002503, 0.005775], [7.694903, 1.923484, 1.926756], [9.635166, 0.002503, 1.904651], [9.635166, 1.901379, 0.005775], [7.677321, 0.002503, 3.862496], [7.691584, 1.928247, 5.772225], [9.613355, 0.002503, 5.772225], [9.613061, 1.923484, 3.844914], [7.677321, 0.002503, 7.681954], [7.694903, 1.923484, 9.617694], [9.635166, 0.002503, 9.6398], [9.613061, 1.923484, 7.699536], [7.677321, 3.859224, 0.005775], [7.691584, 5.768953, 1.931519], [9.613061, 3.841642, 1.926756], [9.613355, 5.768953, 0.005775], [7.691632, 3.844913, 3.848185], [7.687852, 5.768953, 5.772225], [9.608298, 3.844961, 5.772225], [9.608298, 5.768953, 3.848233], [7.691632, 3.844913, 7.696265], [7.691584, 5.768953, 9.612931], [9.613061, 3.841642, 9.617694], [9.608298, 5.768953, 7.696217], [7.677321, 7.678682, 0.005775], [7.694903, 9.614422, 1.926756], [9.613061, 7.696264, 1.926756], [9.635166, 9.636528, 0.005775], [7.691632, 7.692993, 3.848185], [7.691584, 9.609659, 5.772225], [9.608298, 7.692945, 5.772225], [9.613061, 9.614422, 3.844914], [7.691632, 7.692993, 7.696265], [7.694903, 9.614422, 9.617694], [9.613061, 7.696264, 9.617694], [9.613061, 9.614422, 7.699536]]}}, {"cell": "clean Σ5(210) tilt boundary", "k_mesh": [4, 4, 2], "energy_eV": -1051473.5005912539, "stress_GPa": [[4.3526, 0.0093, -0.1325], [0.0093, 4.9771, -0.5506], [-0.1325, -0.5506, -0.8542]], "total_site_moment_bohr_magnetons": 0.0, "start_made_by": "relaxation in the learned potential PET-OMat", "start_angstrom": {"symbols": ["Ir", "Ir", "Ir", "Ir", "Ir", "Ir", "Ir", "Ir", "Ir", "Ir", "Ir", "Ir", "Ir", "Ir", "Ir", "Ir", "Ir", "Ir", "Ir", "Ir", "Ir", "Ir", "Ir", "Ir", "Ir", "Ir", "Ir", "Ir", "Ir", "Ir", "Ir", "Ir", "Ir", "Ir", "Ir", "Ir", "Ir", "Ir", "Ir", "Ir", "Ir", "Ir", "Ir", "Ir", "Ir", "Ir", "Ir", "Ir", "Ir", "Ir", "Ir", "Ir", "Ir", "Ir", "Ir", "Ir", "Ir", "Ir", "Ir", "Ir", "Ir", "Ir", "Ir", "Ir", "Ir", "Ir", "Ir", "Ir", "Ir", "Ir", "Ir", "Ir", "Ir", "Ir", "Ir", "Ir", "Ir", "Ir", "Ir", "Ir", "Ir", "Ir", "Ir", "Ir", "Ir", "Ir", "Ir", "Ir"], "cell": [[7.6886, 0.0, 0.0], [0.0, 8.596116, 0.0], [1.890114, -0.787977, 19.69206]], "positions": [[5.745089, 3.503248, 15.555771], [5.747424, 0.955729, 16.19717], [3.823644, 2.66085, 17.117439], [3.823365, 0.11737, 18.029207], [5.74536, 1.806899, 18.804414], [9.588914, -0.77176, 19.70333], [1.931605, 1.735617, 0.910186], [3.853599, 3.425146, 1.685393], [3.85332, 0.881667, 2.597161], [1.929541, 2.586787, 3.51743], [1.931875, 0.039269, 4.158829], [3.830864, 1.742707, 14.346239], [5.760221, 3.463011, 13.145209], [1.914911, 0.926556, 12.472252], [3.837182, 2.613787, 11.614304], [3.838353, 0.076797, 10.681749], [1.916332, 1.771258, 9.8573], [3.838612, 3.46572, 9.032851], [3.839782, 0.92873, 8.100296], [5.762053, 2.61596, 7.242348], [1.916743, 0.079505, 6.569391], [3.8461, 1.79981, 5.368361], [7.667239, 7.801306, 15.555771], [7.669574, 5.253787, 16.19717], [5.745794, 6.958908, 17.117439], [5.745515, 4.415428, 18.029207], [7.66751, 6.104957, 18.804414], [3.822464, 3.526299, 19.70333], [3.853755, 6.033675, 0.910186], [5.775749, 7.723204, 1.685393], [5.77547, 5.179725, 2.597161], [3.851691, 6.884845, 3.51743], [3.854025, 4.337327, 4.158829], [5.753014, 6.040765, 14.346239], [7.682371, 7.761069, 13.145209], [3.837061, 5.224614, 12.472252], [5.759332, 6.911845, 11.614304], [5.760503, 4.374855, 10.681749], [3.838482, 6.069316, 9.8573], [5.760762, 7.763778, 9.032851], [5.761932, 5.226788, 8.100296], [7.684203, 6.914018, 7.242348], [3.838893, 4.377563, 6.569391], [5.76825, 6.097868, 5.368361], [1.900789, 3.503248, 15.555771], [1.903124, 0.955729, 16.19717], [7.667944, 2.66085, 17.117439], [7.667665, 0.11737, 18.029207], [1.90106, 1.806899, 18.804414], [5.744614, -0.77176, 19.70333], [5.775905, 1.735617, 0.910186], [7.697899, 3.425146, 1.685393], [7.69762, 0.881667, 2.597161], [5.773841, 2.586787, 3.51743], [5.776175, 0.039269, 4.158829], [7.675164, 1.742707, 14.346239], [1.915921, 3.463011, 13.145209], [5.759211, 0.926556, 12.472252], [7.681482, 2.613787, 11.614304], [7.682653, 0.076797, 10.681749], [5.760632, 1.771258, 9.8573], [7.682912, 3.46572, 9.032851], [7.684082, 0.92873, 8.100296], [1.917753, 2.61596, 7.242348], [5.761043, 0.079505, 6.569391], [7.6904, 1.79981, 5.368361], [3.822939, 7.801306, 15.555771], [3.825274, 5.253787, 16.19717], [1.901494, 6.958908, 17.117439], [1.901215, 4.415428, 18.029207], [3.82321, 6.104957, 18.804414], [7.666764, 3.526299, 19.70333], [7.698055, 6.033675, 0.910186], [1.931449, 7.723204, 1.685393], [1.93117, 5.179725, 2.597161], [7.695991, 6.884845, 3.51743], [7.698325, 4.337327, 4.158829], [1.908714, 6.040765, 14.346239], [3.838071, 7.761069, 13.145209], [7.681361, 5.224614, 12.472252], [1.915032, 6.911845, 11.614304], [1.916203, 4.374855, 10.681749], [7.682782, 6.069316, 9.8573], [1.916462, 7.763778, 9.032851], [1.917632, 5.226788, 8.100296], [3.839903, 6.914018, 7.242348], [7.683193, 4.377563, 6.569391], [1.92395, 6.097868, 5.368361]]}, "relaxed_by_dft_angstrom": {"symbols": ["Ir", "Ir", "Ir", "Ir", "Ir", "Ir", "Ir", "Ir", "Ir", "Ir", "Ir", "Ir", "Ir", "Ir", "Ir", "Ir", "Ir", "Ir", "Ir", "Ir", "Ir", "Ir", "Ir", "Ir", "Ir", "Ir", "Ir", "Ir", "Ir", "Ir", "Ir", "Ir", "Ir", "Ir", "Ir", "Ir", "Ir", "Ir", "Ir", "Ir", "Ir", "Ir", "Ir", "Ir", "Ir", "Ir", "Ir", "Ir", "Ir", "Ir", "Ir", "Ir", "Ir", "Ir", "Ir", "Ir", "Ir", "Ir", "Ir", "Ir", "Ir", "Ir", "Ir", "Ir", "Ir", "Ir", "Ir", "Ir", "Ir", "Ir", "Ir", "Ir", "Ir", "Ir", "Ir", "Ir", "Ir", "Ir", "Ir", "Ir", "Ir", "Ir", "Ir", "Ir", "Ir", "Ir", "Ir", "Ir"], "cell": [[7.6886, 0.0, 0.0], [0.0, 8.596116, 0.0], [1.890114, -0.787977, 19.69206]], "positions": [[5.74507, 3.507151, 15.552543], [5.747005, 0.956034, 16.211395], [3.823816, 2.675228, 17.130633], [3.823173, 0.119091, 18.03017], [5.745044, 1.812595, 18.803664], [9.588914, -0.771759, 19.70333], [1.93192, 1.729922, 0.910936], [3.853791, 3.423425, 1.68443], [3.853148, 0.867288, 2.583967], [1.929959, 2.586482, 3.503205], [1.931894, 0.035366, 4.162057], [3.831095, 1.735178, 14.336162], [5.760134, 3.450643, 13.148311], [1.9144, 0.919624, 12.457436], [3.837119, 2.622709, 11.604818], [3.838188, 0.066675, 10.683471], [1.916332, 1.771258, 9.8573], [3.838776, 3.475842, 9.031129], [3.839846, 0.919807, 8.109782], [5.762564, 2.622892, 7.257164], [1.91683, 0.091873, 6.566289], [3.84587, 1.807338, 5.378438], [7.66722, 7.805209, 15.552543], [7.669155, 5.254092, 16.211395], [5.745966, 6.973286, 17.130633], [5.745323, 4.417149, 18.03017], [7.667194, 6.110653, 18.803664], [3.822464, 3.526299, 19.70333], [3.85407, 6.02798, 0.910936], [5.775941, 7.721483, 1.68443], [5.775298, 5.165346, 2.583967], [3.852109, 6.88454, 3.503205], [3.854044, 4.333424, 4.162057], [5.753245, 6.033236, 14.336162], [7.682284, 7.748701, 13.148311], [3.83655, 5.217682, 12.457436], [5.759269, 6.920767, 11.604818], [5.760338, 4.364733, 10.683471], [3.838482, 6.069316, 9.8573], [5.760926, 7.7739, 9.031129], [5.761996, 5.217865, 8.109782], [7.684714, 6.92095, 7.257164], [3.83898, 4.389931, 6.566289], [5.76802, 6.105396, 5.378438], [1.90077, 3.507151, 15.552543], [1.902705, 0.956034, 16.211395], [7.668116, 2.675228, 17.130633], [7.667473, 0.119091, 18.03017], [1.900744, 1.812595, 18.803664], [5.744614, -0.771759, 19.70333], [5.77622, 1.729922, 0.910936], [7.698091, 3.423425, 1.68443], [7.697448, 0.867288, 2.583967], [5.774259, 2.586482, 3.503205], [5.776194, 0.035366, 4.162057], [7.675395, 1.735178, 14.336162], [1.915834, 3.450643, 13.148311], [5.7587, 0.919624, 12.457436], [7.681419, 2.622709, 11.604818], [7.682488, 0.066675, 10.683471], [5.760632, 1.771258, 9.8573], [7.683076, 3.475842, 9.031129], [7.684146, 0.919807, 8.109782], [1.918264, 2.622892, 7.257164], [5.76113, 0.091873, 6.566289], [7.69017, 1.807338, 5.378438], [3.82292, 7.805209, 15.552543], [3.824855, 5.254092, 16.211395], [1.901666, 6.973286, 17.130633], [1.901023, 4.417149, 18.03017], [3.822894, 6.110653, 18.803664], [7.666764, 3.526299, 19.70333], [7.69837, 6.02798, 0.910936], [1.931641, 7.721483, 1.68443], [1.930998, 5.165346, 2.583967], [7.696409, 6.88454, 3.503205], [7.698344, 4.333424, 4.162057], [1.908945, 6.033236, 14.336162], [3.837984, 7.748701, 13.148311], [7.68085, 5.217682, 12.457436], [1.914969, 6.920767, 11.604818], [1.916038, 4.364733, 10.683471], [7.682782, 6.069316, 9.8573], [1.916626, 7.7739, 9.031129], [1.917696, 5.217865, 8.109782], [3.840414, 6.92095, 7.257164], [7.68328, 4.389931, 6.566289], [1.92372, 6.105396, 5.378438]]}}, {"cell": "Σ5(210) tilt boundary with one V", "site": "in place of one Ir, 0.1 Å from site 7, 12 neighbours at 2.52–2.77 Å and the next at 3.73", "energy_from_the_grain_eV": -0.192, "dft_version": "0.2.0", "k_mesh": [4, 4, 2], "energy_eV": -1042444.1106764402, "stress_GPa": [[4.7851, 0.0124, -0.1321], [0.0124, 5.039, -0.522], [-0.1321, -0.522, -0.2432]], "total_site_moment_bohr_magnetons": 0.0, "start_made_by": "relaxation in the learned potential PET-OMat", "start_angstrom": {"symbols": ["Ir", "Ir", "Ir", "Ir", "Ir", "Ir", "Ir", "Ir", "Ir", "Ir", "Ir", "Ir", "Ir", "Ir", "Ir", "Ir", "Ir", "Ir", "V", "Ir", "Ir", "Ir", "Ir", "Ir", "Ir", "Ir", "Ir", "Ir", "Ir", "Ir", "Ir", "Ir", "Ir", "Ir", "Ir", "Ir", "Ir", "Ir", "Ir", "Ir", "Ir", "Ir", "Ir", "Ir", "Ir", "Ir", "Ir", "Ir", "Ir", "Ir", "Ir", "Ir", "Ir", "Ir", "Ir", "Ir", "Ir", "Ir", "Ir", "Ir", "Ir", "Ir", "Ir", "Ir", "Ir", "Ir", "Ir", "Ir", "Ir", "Ir", "Ir", "Ir", "Ir", "Ir", "Ir", "Ir", "Ir", "Ir", "Ir", "Ir", "Ir", "Ir", "Ir", "Ir", "Ir", "Ir", "Ir", "Ir"], "cell": [[7.6886, 0.0, 0.0], [0.0, 8.596116, 0.0], [1.890114, -0.787977, 19.69206]], "positions": [[5.746683, 3.492029, 15.553308], [5.748122, 0.944344, 16.216331], [3.826113, 2.661813, 17.134032], [3.825005, 0.101026, 18.02783], [5.746242, 1.79611, 18.809084], [9.590674, -0.786088, 19.710483], [1.932732, 1.713054, 0.918213], [3.855616, 3.405987, 1.691369], [3.854875, 0.849688, 2.585937], [1.934039, 2.574759, 3.511742], [1.941679, 0.018818, 4.171207], [3.830134, 1.742438, 14.342017], [5.759757, 3.469575, 13.144922], [1.91228, 0.936673, 12.461957], [3.835502, 2.641375, 11.591487], [3.836512, 0.095616, 10.65648], [1.924748, 1.786638, 9.853181], [3.837011, 3.45528, 9.016106], [3.837412, 0.949523, 8.053254], [5.744645, 2.622819, 7.290813], [1.935494, 0.133444, 6.588342], [3.843385, 1.820581, 5.423164], [7.668468, 7.788437, 15.555955], [7.670944, 5.242326, 16.217842], [5.748114, 6.958983, 17.136369], [5.747589, 4.399596, 18.033863], [7.66893, 6.094175, 18.810093], [3.823917, 3.510567, 19.709663], [3.856018, 6.011405, 0.918418], [5.77907, 7.704384, 1.688728], [5.779485, 5.151492, 2.590921], [3.853844, 6.875275, 3.518113], [3.855932, 4.324138, 4.166835], [5.754947, 6.034942, 14.353402], [7.680198, 7.775379, 13.150385], [3.83485, 5.243874, 12.460845], [5.758054, 6.949422, 11.605289], [5.754686, 4.390802, 10.680663], [3.836567, 6.114463, 9.872785], [5.738327, 7.815418, 9.027044], [5.751257, 5.238944, 8.113948], [7.682796, 6.946594, 7.292199], [3.8357, 4.391105, 6.568987], [5.766744, 6.112486, 5.406025], [1.902637, 3.491634, 15.553496], [1.904916, 0.944096, 16.216208], [7.669307, 2.660711, 17.133884], [7.669237, 0.102312, 18.034213], [1.903286, 1.795275, 18.804528], [5.745755, -0.787407, 19.708582], [5.779069, 1.713094, 0.918233], [7.700099, 3.408339, 1.682404], [7.699181, 0.85358, 2.599137], [5.773758, 2.57522, 3.511779], [5.769658, 0.019628, 4.171393], [7.673883, 1.741811, 14.3558], [1.91201, 3.469737, 13.144976], [5.757625, 0.936702, 12.46174], [7.679986, 2.649305, 11.604461], [7.680709, 0.087456, 10.680409], [5.748041, 1.786495, 9.852622], [7.680977, 3.500339, 9.022516], [7.682218, 0.942515, 8.097956], [1.93309, 2.622913, 7.291002], [5.738488, 0.132915, 6.58875], [7.689005, 1.822384, 5.391143], [3.825071, 7.780375, 15.554086], [3.826424, 5.240011, 16.217477], [1.902879, 6.958832, 17.135214], [1.902459, 4.400373, 18.033459], [3.824816, 6.094089, 18.809502], [7.668436, 3.510635, 19.709805], [7.700273, 6.012214, 0.918133], [1.93218, 7.704614, 1.688222], [1.930699, 5.151462, 2.590343], [7.697842, 6.873487, 3.518986], [7.700603, 4.302669, 4.16864], [1.904389, 6.035254, 14.353937], [3.835661, 7.789123, 13.155036], [7.679192, 5.238166, 12.47353], [1.91306, 6.949359, 11.605014], [1.917746, 4.390854, 10.680565], [7.680923, 6.076836, 9.874943], [1.935579, 7.81593, 9.026124], [1.924616, 5.23911, 8.114263], [3.838617, 6.949689, 7.281458], [7.681089, 4.453693, 6.56693], [1.920297, 6.110376, 5.405157]]}, "relaxed_by_dft_angstrom": {"symbols": ["Ir", "Ir", "Ir", "Ir", "Ir", "Ir", "Ir", "Ir", "Ir", "Ir", "Ir", "Ir", "Ir", "Ir", "Ir", "Ir", "Ir", "Ir", "V", "Ir", "Ir", "Ir", "Ir", "Ir", "Ir", "Ir", "Ir", "Ir", "Ir", "Ir", "Ir", "Ir", "Ir", "Ir", "Ir", "Ir", "Ir", "Ir", "Ir", "Ir", "Ir", "Ir", "Ir", "Ir", "Ir", "Ir", "Ir", "Ir", "Ir", "Ir", "Ir", "Ir", "Ir", "Ir", "Ir", "Ir", "Ir", "Ir", "Ir", "Ir", "Ir", "Ir", "Ir", "Ir", "Ir", "Ir", "Ir", "Ir", "Ir", "Ir", "Ir", "Ir", "Ir", "Ir", "Ir", "Ir", "Ir", "Ir", "Ir", "Ir", "Ir", "Ir", "Ir", "Ir", "Ir", "Ir", "Ir", "Ir"], "cell": [[7.6886, 0.0, 0.0], [0.0, 8.596116, 0.0], [1.890114, -0.787977, 19.69206]], "positions": [[5.745056, 3.478974, 15.556063], [5.745026, 0.934991, 16.215858], [3.825084, 2.655507, 17.13577], [3.823535, 0.092206, 18.02853], [5.745573, 1.786365, 18.809452], [9.589326, -0.793464, 19.712948], [1.931469, 1.70342, 0.917556], [3.854251, 3.395429, 1.691124], [3.853685, 0.847329, 2.596034], [1.928047, 2.565558, 3.509199], [1.942442, 0.009069, 4.173158], [3.830575, 1.74674, 14.333189], [5.764168, 3.481552, 13.14521], [1.910092, 0.944395, 12.461733], [3.836601, 2.65096, 11.591764], [3.837772, 0.109801, 10.653378], [1.925348, 1.797303, 9.84897], [3.838407, 3.461305, 9.016874], [3.838643, 0.964463, 8.024133], [5.749075, 2.629062, 7.280357], [1.934312, 0.138622, 6.589715], [3.844349, 1.815452, 5.397418], [7.667664, 7.776585, 15.558613], [7.669312, 5.235019, 16.217259], [5.747584, 6.951938, 17.138053], [5.745949, 4.39006, 18.033801], [7.667538, 6.084441, 18.811471], [3.822828, 3.503607, 19.711873], [3.854683, 6.001937, 0.917262], [5.778409, 7.69371, 1.690295], [5.77647, 5.144171, 2.594934], [3.852434, 6.866058, 3.511755], [3.85511, 4.309872, 4.171232], [5.758228, 6.033373, 14.350595], [7.681435, 7.789552, 13.151871], [3.835723, 5.253894, 12.454601], [5.759134, 6.95938, 11.606389], [5.75062, 4.404876, 10.679656], [3.837794, 6.124151, 9.867513], [5.738266, 7.826118, 9.027362], [5.750494, 5.255508, 8.110506], [7.683583, 6.957897, 7.292336], [3.838004, 4.396776, 6.573366], [5.769222, 6.117123, 5.413068], [1.9028, 3.479233, 15.556072], [1.905331, 0.935662, 16.216898], [7.667878, 2.653937, 17.135068], [7.668242, 0.093842, 18.033772], [1.901422, 1.786121, 18.805321], [5.745169, -0.793937, 19.712369], [5.77787, 1.703677, 0.917633], [7.698578, 3.398314, 1.68506], [7.697962, 0.846073, 2.600967], [5.777252, 2.566243, 3.510737], [5.76636, 0.010012, 4.173274], [7.674679, 1.744973, 14.361363], [1.910481, 3.481535, 13.145274], [5.762411, 0.944321, 12.461103], [7.681138, 2.661563, 11.600197], [7.68205, 0.093308, 10.678563], [5.750641, 1.797664, 9.849027], [7.68255, 3.514989, 9.021681], [7.683626, 0.959365, 8.104512], [1.930735, 2.629438, 7.280742], [5.743133, 0.138234, 6.590341], [7.688328, 1.820866, 5.419472], [3.824098, 7.765814, 15.55635], [3.825265, 5.231657, 16.216508], [1.901094, 6.951652, 17.136149], [1.901636, 4.390649, 18.033523], [3.823654, 6.085028, 18.809176], [7.667457, 3.503831, 19.711693], [7.698762, 6.002159, 0.921447], [1.930191, 7.694364, 1.68959], [1.931175, 5.143783, 2.593722], [7.696876, 6.865499, 3.519941], [7.699692, 4.293298, 4.17093], [1.902501, 6.032844, 14.355132], [3.838075, 7.807546, 13.15832], [7.680758, 5.244326, 12.476674], [1.914206, 6.95982, 11.606379], [1.924453, 4.405363, 10.679431], [7.681924, 6.083038, 9.875779], [1.938297, 7.826207, 9.027073], [1.927353, 5.255406, 8.110047], [3.839931, 6.960675, 7.27332], [7.682235, 4.470597, 6.568154], [1.919293, 6.115837, 5.414662]]}}, {"cell": "Σ5(210) tilt boundary with one V", "site": "in place of one Ir, 0.1 Å from site 6, 12 neighbours at 2.55–2.83 Å and the next at 3.74", "energy_from_the_grain_eV": -0.079, "dft_version": "0.2.0", "k_mesh": [4, 4, 2], "energy_eV": -1042443.9986027152, "stress_GPa": [[4.8541, 0.0066, -0.134], [0.0066, 5.0644, -0.307], [-0.134, -0.307, -0.2628]], "total_site_moment_bohr_magnetons": 0.0, "start_made_by": "relaxation in the learned potential PET-OMat", "start_angstrom": {"symbols": ["Ir", "Ir", "Ir", "Ir", "Ir", "Ir", "Ir", "Ir", "V", "Ir", "Ir", "Ir", "Ir", "Ir", "Ir", "Ir", "Ir", "Ir", "Ir", "Ir", "Ir", "Ir", "Ir", "Ir", "Ir", "Ir", "Ir", "Ir", "Ir", "Ir", "Ir", "Ir", "Ir", "Ir", "Ir", "Ir", "Ir", "Ir", "Ir", "Ir", "Ir", "Ir", "Ir", "Ir", "Ir", "Ir", "Ir", "Ir", "Ir", "Ir", "Ir", "Ir", "Ir", "Ir", "Ir", "Ir", "Ir", "Ir", "Ir", "Ir", "Ir", "Ir", "Ir", "Ir", "Ir", "Ir", "Ir", "Ir", "Ir", "Ir", "Ir", "Ir", "Ir", "Ir", "Ir", "Ir", "Ir", "Ir", "Ir", "Ir", "Ir", "Ir", "Ir", "Ir", "Ir", "Ir", "Ir", "Ir"], "cell": [[7.6886, 0.0, 0.0], [0.0, 8.596116, 0.0], [1.890114, -0.787977, 19.69206]], "positions": [[5.746119, 3.515123, 15.563689], [5.748451, 0.964956, 16.23104], [3.823805, 2.683214, 17.149517], [3.825308, 0.129417, 18.041489], [5.745972, 1.823152, 18.827441], [9.589911, -0.757365, 19.718777], [1.948984, 1.733012, 0.935717], [3.854728, 3.399069, 1.714366], [3.85511, 0.893653, 2.632259], [1.945969, 2.585227, 3.484298], [1.95403, 0.071949, 4.148934], [3.831682, 1.735304, 14.340953], [5.757046, 3.438749, 13.156068], [1.913808, 0.909151, 12.461547], [3.836393, 2.61121, 11.610297], [3.836678, 0.053868, 10.688444], [1.914182, 1.758169, 9.859517], [3.836948, 3.462578, 9.035656], [3.838533, 0.905772, 8.116901], [5.75911, 2.612272, 7.261313], [1.922863, 0.077899, 6.56566], [3.846596, 1.815695, 5.348025], [7.674494, 7.820107, 15.555887], [7.677821, 5.263241, 16.221646], [5.747008, 6.970755, 17.107403], [5.746577, 4.430424, 18.043081], [7.66539, 6.129548, 18.813274], [3.824356, 3.542841, 19.719438], [3.85527, 6.064775, 0.909876], [5.756318, 7.753347, 1.699471], [5.767696, 5.183365, 2.591069], [3.853178, 6.910647, 3.489931], [3.854657, 4.332934, 4.170821], [5.751938, 6.038236, 14.363904], [7.681697, 7.73683, 13.151752], [3.837455, 5.207077, 12.464588], [5.757935, 6.909282, 11.610872], [5.759319, 4.352134, 10.689091], [3.837228, 6.056239, 9.859433], [5.761096, 7.759535, 9.037133], [5.763242, 5.206481, 8.1139], [7.6837, 6.91015, 7.253093], [3.837275, 4.382462, 6.57189], [5.769865, 6.106167, 5.361989], [1.901913, 3.516063, 15.559015], [1.903627, 0.966418, 16.212867], [7.67037, 2.683533, 17.150032], [7.667812, 0.129407, 18.041367], [1.901907, 1.832979, 18.804969], [5.745747, -0.750385, 19.735592], [5.76116, 1.732974, 0.93582], [7.699106, 3.435334, 1.7036], [7.698242, 0.885124, 2.60395], [5.761014, 2.584944, 3.484447], [5.755209, 0.071668, 4.149913], [7.673297, 1.735029, 14.338426], [1.915233, 3.438516, 13.153749], [5.756665, 0.908429, 12.464097], [7.679611, 2.608814, 11.61639], [7.681301, 0.054784, 10.686919], [5.760184, 1.75774, 9.859945], [7.682247, 3.463158, 9.043389], [7.683271, 0.90785, 8.104876], [1.919294, 2.612386, 7.260687], [5.752313, 0.077551, 6.566666], [7.689426, 1.820852, 5.379581], [3.817638, 7.820641, 15.556085], [3.818398, 5.2634, 16.221472], [1.902788, 6.991872, 17.148455], [1.90239, 4.434729, 18.033645], [3.82711, 6.129667, 18.812955], [7.666852, 3.542876, 19.719772], [7.69967, 6.025923, 0.909136], [1.953617, 7.753392, 1.699336], [1.940968, 5.183201, 2.590694], [7.697989, 6.908755, 3.482218], [7.699389, 4.391328, 4.16776], [1.907932, 6.030854, 14.334014], [3.834893, 7.735565, 13.151652], [7.677325, 5.207588, 12.464632], [1.913744, 6.90824, 11.609486], [1.914375, 4.352894, 10.689513], [7.681328, 6.056648, 9.859582], [1.913705, 7.759641, 9.036099], [1.913863, 5.20663, 8.113472], [3.839055, 6.912332, 7.255694], [7.681056, 4.360628, 6.569497], [1.922047, 6.107304, 5.362804]]}, "relaxed_by_dft_angstrom": {"symbols": ["Ir", "Ir", "Ir", "Ir", "Ir", "Ir", "Ir", "Ir", "V", "Ir", "Ir", "Ir", "Ir", "Ir", "Ir", "Ir", "Ir", "Ir", "Ir", "Ir", "Ir", "Ir", "Ir", "Ir", "Ir", "Ir", "Ir", "Ir", "Ir", "Ir", "Ir", "Ir", "Ir", "Ir", "Ir", "Ir", "Ir", "Ir", "Ir", "Ir", "Ir", "Ir", "Ir", "Ir", "Ir", "Ir", "Ir", "Ir", "Ir", "Ir", "Ir", "Ir", "Ir", "Ir", "Ir", "Ir", "Ir", "Ir", "Ir", "Ir", "Ir", "Ir", "Ir", "Ir", "Ir", "Ir", "Ir", "Ir", "Ir", "Ir", "Ir", "Ir", "Ir", "Ir", "Ir", "Ir", "Ir", "Ir", "Ir", "Ir", "Ir", "Ir", "Ir", "Ir", "Ir", "Ir", "Ir", "Ir"], "cell": [[7.6886, 0.0, 0.0], [0.0, 8.596116, 0.0], [1.890114, -0.787977, 19.69206]], "positions": [[5.745168, 3.515164, 15.565489], [5.74752, 0.967933, 16.23007], [3.820657, 2.686506, 17.149953], [3.821711, 0.135123, 18.044313], [5.74501, 1.827262, 18.830877], [9.588869, -0.75738, 19.717426], [1.950243, 1.739032, 0.94051], [3.853153, 3.407498, 1.714267], [3.853865, 0.910405, 2.672147], [1.93953, 2.589602, 3.490224], [1.948902, 0.077761, 4.1489], [3.835814, 1.732284, 14.337588], [5.758654, 3.436788, 13.15551], [1.914764, 0.904532, 12.459287], [3.837223, 2.604877, 11.61117], [3.837875, 0.04859, 10.685558], [1.914989, 1.7524, 9.857616], [3.838209, 3.453124, 9.035793], [3.839376, 0.901729, 8.108956], [5.761422, 2.604438, 7.25779], [1.923469, 0.065176, 6.565303], [3.847591, 1.807237, 5.35351], [7.671938, 7.823698, 15.557131], [7.676139, 5.266669, 16.22204], [5.745848, 6.979386, 17.111016], [5.745335, 4.438137, 18.045145], [7.662529, 6.134815, 18.813711], [3.826663, 3.550776, 19.71955], [3.853897, 6.073659, 0.911825], [5.754768, 7.761744, 1.698559], [5.765843, 5.194326, 2.594526], [3.852028, 6.915791, 3.493722], [3.85433, 4.339737, 4.167461], [5.753668, 6.034135, 14.363907], [7.683639, 7.732821, 13.152175], [3.839448, 5.203319, 12.461202], [5.759505, 6.905292, 11.610331], [5.760214, 4.346145, 10.688116], [3.838083, 6.049881, 9.858824], [5.763031, 7.751438, 9.036073], [5.762802, 5.198884, 8.113566], [7.684522, 6.904305, 7.248112], [3.838577, 4.369918, 6.570318], [5.772097, 6.101932, 5.355827], [1.901094, 3.518491, 15.558321], [1.901831, 0.966717, 16.214385], [7.671296, 2.686871, 17.150109], [7.668897, 0.135313, 18.044744], [1.900846, 1.840072, 18.809678], [5.744342, -0.739233, 19.732052], [5.757532, 1.738923, 0.940742], [7.697913, 3.446905, 1.704871], [7.697214, 0.89487, 2.595795], [5.763651, 2.589587, 3.489859], [5.75804, 0.077563, 4.149496], [7.67184, 1.732612, 14.335024], [1.916586, 3.432169, 13.154426], [5.758052, 0.905308, 12.462348], [7.681006, 2.604143, 11.616571], [7.682264, 0.048374, 10.686689], [5.761393, 1.751558, 9.857981], [7.683338, 3.45376, 9.040546], [7.684209, 0.901521, 8.103399], [1.9189, 2.604516, 7.257178], [5.754878, 0.064818, 6.566229], [7.691392, 1.815059, 5.363609], [3.818157, 7.825126, 15.55665], [3.817577, 5.267194, 16.221633], [1.90185, 6.994576, 17.147373], [1.901114, 4.438236, 18.035472], [3.827491, 6.134879, 18.81358], [7.662661, 3.55075, 19.719735], [7.698434, 6.03126, 0.912886], [1.952433, 7.76161, 1.698718], [1.940578, 5.19463, 2.594695], [7.696309, 6.914558, 3.482085], [7.698603, 4.402713, 4.166949], [1.909367, 6.02834, 14.32047], [3.836236, 7.730965, 13.1514], [7.677711, 5.203821, 12.463746], [1.914334, 6.901787, 11.61217], [1.915546, 4.346642, 10.689241], [7.682556, 6.049657, 9.855386], [1.914008, 7.751209, 9.035438], [1.916067, 5.199456, 8.112412], [3.840054, 6.904802, 7.258628], [7.682118, 4.353854, 6.570965], [1.922183, 6.103054, 5.356645]]}}, {"cell": "Σ5(210) tilt boundary with one V", "site": "in place of one Ir, 0.0 Å from site 2, 10 neighbours at 2.34–2.85 Å and the next at 3.66", "energy_from_the_grain_eV": -0.045, "dft_version": "0.2.0", "k_mesh": [4, 4, 2], "energy_eV": -1042443.9547372764, "stress_GPa": [[4.5855, 0.008, -0.1327], [0.008, 5.053, -0.4615], [-0.1327, -0.4615, 0.3962]], "total_site_moment_bohr_magnetons": 0.0, "start_made_by": "relaxation in the learned potential PET-OMat", "start_angstrom": {"symbols": ["Ir", "Ir", "Ir", "Ir", "Ir", "Ir", "Ir", "Ir", "Ir", "Ir", "Ir", "Ir", "Ir", "Ir", "Ir", "Ir", "Ir", "Ir", "Ir", "Ir", "Ir", "Ir", "Ir", "Ir", "Ir", "Ir", "Ir", "Ir", "Ir", "Ir", "Ir", "Ir", "Ir", "Ir", "Ir", "Ir", "Ir", "Ir", "Ir", "Ir", "Ir", "Ir", "Ir", "Ir", "Ir", "Ir", "Ir", "Ir", "Ir", "Ir", "Ir", "Ir", "Ir", "Ir", "Ir", "Ir", "Ir", "Ir", "Ir", "Ir", "Ir", "Ir", "Ir", "Ir", "Ir", "Ir", "Ir", "Ir", "Ir", "Ir", "Ir", "Ir", "Ir", "Ir", "Ir", "Ir", "Ir", "Ir", "V", "Ir", "Ir", "Ir", "Ir", "Ir", "Ir", "Ir", "Ir", "Ir"], "cell": [[7.6886, 0.0, 0.0], [0.0, 8.596116, 0.0], [1.890114, -0.787977, 19.69206]], "positions": [[5.752777, 3.516824, 15.556081], [5.739058, 0.961677, 16.202642], [3.825632, 2.681832, 17.128579], [3.824881, 0.131929, 18.028839], [5.748416, 1.822775, 18.800128], [9.589265, -0.762661, 19.699306], [1.934006, 1.737321, 0.901362], [3.855504, 3.434228, 1.688012], [3.854693, 0.874342, 2.585281], [1.935055, 2.593008, 3.499069], [1.932524, 0.046686, 4.166379], [3.830907, 1.715095, 14.293459], [5.753105, 3.439049, 13.156304], [1.911897, 0.906399, 12.471345], [3.834776, 2.582477, 11.624157], [3.836133, 0.042658, 10.743897], [1.915982, 1.757383, 9.868253], [3.836798, 3.467531, 9.050054], [3.837731, 0.923612, 8.099619], [5.767087, 2.615242, 7.268937], [1.910236, 0.079212, 6.574376], [3.84396, 1.81089, 5.409946], [7.668815, 7.824058, 15.556939], [7.670752, 5.266181, 16.224573], [5.747435, 6.984789, 17.119982], [5.746555, 4.430008, 18.02931], [7.669634, 6.124149, 18.805406], [3.823733, 3.538021, 19.702294], [3.857493, 6.039653, 0.91099], [5.778224, 7.732933, 1.689182], [5.776434, 5.173974, 2.58802], [3.853692, 6.894313, 3.507921], [3.854609, 4.345092, 4.170249], [5.753227, 6.027988, 14.316024], [7.679383, 7.741629, 13.161718], [3.834325, 5.228548, 12.469623], [5.721732, 6.938762, 11.688891], [5.760691, 4.36123, 10.704141], [3.836156, 6.061591, 9.891407], [5.75367, 7.771502, 9.057113], [5.76146, 5.215876, 8.134911], [7.682828, 6.918562, 7.255872], [3.836628, 4.388601, 6.581805], [5.76584, 6.108752, 5.382386], [1.896516, 3.517379, 15.555895], [1.91429, 0.962067, 16.203232], [7.669885, 2.683772, 17.13297], [7.669545, 0.131152, 18.032363], [1.901228, 1.822535, 18.799553], [5.747551, -0.762628, 19.699829], [5.777864, 1.740833, 0.91443], [7.700128, 3.433015, 1.686588], [7.69933, 0.876219, 2.586172], [5.772466, 2.595761, 3.511017], [5.778603, 0.048854, 4.167699], [7.67462, 1.747782, 14.350897], [1.91694, 3.438639, 13.156449], [5.757239, 0.907304, 12.4709], [7.67934, 2.661187, 11.590692], [7.68027, 0.053996, 10.705664], [5.75628, 1.757272, 9.868383], [7.680844, 3.465401, 9.031152], [7.682263, 0.90121, 8.133631], [1.909972, 2.615405, 7.267776], [5.762493, 0.078281, 6.575348], [7.689615, 1.812377, 5.375055], [3.827002, 7.796599, 15.486409], [3.826913, 5.264741, 16.197679], [1.90434, 6.984488, 17.117936], [1.903913, 4.430124, 18.028821], [3.824588, 6.123547, 18.79557], [7.668741, 3.535687, 19.705449], [7.698717, 6.038957, 0.911058], [1.933186, 7.732398, 1.684297], [1.933253, 5.174234, 2.584902], [7.698094, 6.892942, 3.505536], [7.700761, 4.342344, 4.165285], [1.908021, 6.02778, 14.315588], [3.835529, 7.751756, 13.146659], [7.678498, 5.220243, 12.462488], [1.948734, 6.93859, 11.687811], [1.911104, 4.360492, 10.703961], [7.681105, 6.049294, 9.827592], [1.91946, 7.771882, 9.055901], [1.914402, 5.215708, 8.134982], [3.838371, 6.915572, 7.284342], [7.68089, 4.388732, 6.572487], [1.924253, 6.108278, 5.380559]]}, "relaxed_by_dft_angstrom": {"symbols": ["Ir", "Ir", "Ir", "Ir", "Ir", "Ir", "Ir", "Ir", "Ir", "Ir", "Ir", "Ir", "Ir", "Ir", "Ir", "Ir", "Ir", "Ir", "Ir", "Ir", "Ir", "Ir", "Ir", "Ir", "Ir", "Ir", "Ir", "Ir", "Ir", "Ir", "Ir", "Ir", "Ir", "Ir", "Ir", "Ir", "Ir", "Ir", "Ir", "Ir", "Ir", "Ir", "Ir", "Ir", "Ir", "Ir", "Ir", "Ir", "Ir", "Ir", "Ir", "Ir", "Ir", "Ir", "Ir", "Ir", "Ir", "Ir", "Ir", "Ir", "Ir", "Ir", "Ir", "Ir", "Ir", "Ir", "Ir", "Ir", "Ir", "Ir", "Ir", "Ir", "Ir", "Ir", "Ir", "Ir", "Ir", "Ir", "V", "Ir", "Ir", "Ir", "Ir", "Ir", "Ir", "Ir", "Ir", "Ir"], "cell": [[7.6886, 0.0, 0.0], [0.0, 8.596116, 0.0], [1.890114, -0.787977, 19.69206]], "positions": [[5.754665, 3.521076, 15.557181], [5.73541, 0.962089, 16.193492], [3.824329, 2.681995, 17.126508], [3.824012, 0.134058, 18.023924], [5.745525, 1.82351, 18.797939], [9.589038, -0.760879, 19.696053], [1.932912, 1.740732, 0.902335], [3.854659, 3.43663, 1.687086], [3.854316, 0.874907, 2.582602], [1.934009, 2.595541, 3.501366], [1.931628, 0.04998, 4.166388], [3.832317, 1.710565, 14.301368], [5.754871, 3.439713, 13.153715], [1.922425, 0.903732, 12.477852], [3.836048, 2.577706, 11.61878], [3.836922, 0.047008, 10.733975], [1.916582, 1.758952, 9.870865], [3.837956, 3.459542, 9.049589], [3.838686, 0.920529, 8.10144], [5.768221, 2.614796, 7.269601], [1.914114, 0.076571, 6.574841], [3.844397, 1.811401, 5.409663], [7.667796, 7.832938, 15.557952], [7.669104, 5.26392, 16.214829], [5.746324, 6.982498, 17.112493], [5.74568, 4.430535, 18.032528], [7.668328, 6.125252, 18.803115], [3.822725, 3.538744, 19.703013], [3.856274, 6.042682, 0.910194], [5.776915, 7.736251, 1.687363], [5.7764, 5.176356, 2.588715], [3.852841, 6.895895, 3.505995], [3.85352, 4.348942, 4.169173], [5.755452, 6.027513, 14.326314], [7.68119, 7.743099, 13.16182], [3.834974, 5.231772, 12.491013], [5.720051, 6.929544, 11.693786], [5.7601, 4.362288, 10.70393], [3.837369, 6.062376, 9.894759], [5.758441, 7.769533, 9.057131], [5.760405, 5.213901, 8.136327], [7.683875, 6.918875, 7.256014], [3.837774, 4.385424, 6.584233], [5.762807, 6.10651, 5.382117], [1.893002, 3.520739, 15.557406], [1.915534, 0.961416, 16.192896], [7.66885, 2.686126, 17.135276], [7.668461, 0.133809, 18.03249], [1.902084, 1.823435, 18.797771], [5.746195, -0.761292, 19.6968], [5.77702, 1.743207, 0.913673], [7.698853, 3.435171, 1.685682], [7.69779, 0.879041, 2.586089], [5.771615, 2.598133, 3.508871], [5.778445, 0.051681, 4.167788], [7.675276, 1.743979, 14.342052], [1.918828, 3.439555, 13.15409], [5.749008, 0.90427, 12.47803], [7.680726, 2.653225, 11.604176], [7.681252, 0.053456, 10.705462], [5.757912, 1.758783, 9.871285], [7.681919, 3.458441, 9.036038], [7.682783, 0.898094, 8.133065], [1.910432, 2.615213, 7.269578], [5.760762, 0.075611, 6.575351], [7.691511, 1.808034, 5.363126], [3.825514, 7.787257, 15.4795], [3.825807, 5.260792, 16.207996], [1.902794, 6.981937, 17.110318], [1.902492, 4.431408, 18.032197], [3.823366, 6.12658, 18.797087], [7.667812, 3.536668, 19.706426], [7.697883, 6.042025, 0.910774], [1.932143, 7.736211, 1.683947], [1.931348, 5.177765, 2.585212], [7.696602, 6.895097, 3.507208], [7.700492, 4.346302, 4.167162], [1.907793, 6.026945, 14.327278], [3.835636, 7.756095, 13.137473], [7.679806, 5.225461, 12.456994], [1.951253, 6.929585, 11.692198], [1.913966, 4.361587, 10.703972], [7.681694, 6.05016, 9.82731], [1.916802, 7.7696, 9.056412], [1.917036, 5.213566, 8.137063], [3.839083, 6.914927, 7.280987], [7.682087, 4.38504, 6.573576], [1.929841, 6.105784, 5.378328]]}}, {"cell": "clean Σ9(221) tilt boundary", "k_mesh": [4, 4, 2], "energy_eV": -1147066.0286513057, "stress_GPa": [[1.8334, -0.0, -0.0], [-0.0, 0.2645, -0.0], [-0.0, -0.0, -0.5815]], "total_site_moment_bohr_magnetons": 0.0, "start_made_by": "relaxation in the learned potential PET-OMat", "start_angstrom": {"symbols": ["Ir", "Ir", "Ir", "Ir", "Ir", "Ir", "Ir", "Ir", "Ir", "Ir", "Ir", "Ir", "Ir", "Ir", "Ir", "Ir", "Ir", "Ir", "Ir", "Ir", "Ir", "Ir", "Ir", "Ir", "Ir", "Ir", "Ir", "Ir", "Ir", "Ir", "Ir", "Ir", "Ir", "Ir", "Ir", "Ir", "Ir", "Ir", "Ir", "Ir", "Ir", "Ir", "Ir", "Ir", "Ir", "Ir", "Ir", "Ir", "Ir", "Ir", "Ir", "Ir", "Ir", "Ir", "Ir", "Ir", "Ir", "Ir", "Ir", "Ir", "Ir", "Ir", "Ir", "Ir", "Ir", "Ir", "Ir", "Ir", "Ir", "Ir", "Ir", "Ir", "Ir", "Ir", "Ir", "Ir", "Ir", "Ir", "Ir", "Ir", "Ir", "Ir", "Ir", "Ir", "Ir", "Ir", "Ir", "Ir", "Ir", "Ir", "Ir", "Ir", "Ir", "Ir", "Ir", "Ir"], "cell": [[8.154992, 0.0, -0.0], [-0.0, 8.154992, -0.0], [0.0, 0.0, 21.099792]], "positions": [[0.678684, 7.547526, 16.382604], [2.037849, 1.568102, 17.001145], [0.678684, 3.905621, 17.550378], [2.037849, 6.122814, 18.220064], [0.678684, 0.233562, 18.90288], [2.037849, 2.520916, 19.515899], [0.678684, 4.768518, 20.141892], [2.037849, 7.015633, 20.797578], [0.678684, 1.164961, 0.329285], [2.037849, 3.412075, 0.98497], [0.678684, 5.659678, 1.610963], [2.037849, 7.947032, 2.223982], [0.678684, 2.05778, 2.906798], [2.037849, 4.274973, 3.576485], [0.678684, 6.612492, 4.125717], [2.037849, 0.633068, 4.744258], [2.037849, 3.47003, 15.294155], [0.678684, 5.645598, 14.675613], [2.037849, 7.983117, 14.126381], [0.678684, 2.045318, 13.456694], [2.037849, 4.311058, 12.773879], [0.678684, 6.598411, 12.160859], [2.037849, 0.691023, 11.534866], [0.678684, 2.938137, 10.879181], [2.037849, 5.242457, 10.247682], [0.678684, 7.489571, 9.591996], [2.037849, 1.582182, 8.966003], [0.678684, 3.869536, 8.352984], [2.037849, 6.135276, 7.670168], [0.678684, 0.197477, 7.000481], [2.037849, 2.534996, 6.451249], [0.678684, 4.710563, 5.832708], [3.397014, 7.547526, 16.382604], [4.75618, 1.568102, 17.001145], [3.397014, 3.905621, 17.550378], [4.75618, 6.122814, 18.220064], [3.397014, 0.233562, 18.90288], [4.75618, 2.520916, 19.515899], [3.397014, 4.768518, 20.141892], [4.75618, 7.015633, 20.797578], [3.397014, 1.164961, 0.329285], [4.75618, 3.412075, 0.98497], [3.397014, 5.659678, 1.610963], [4.75618, 7.947032, 2.223982], [3.397014, 2.05778, 2.906798], [4.75618, 4.274973, 3.576485], [3.397014, 6.612492, 4.125717], [4.75618, 0.633068, 4.744258], [4.75618, 3.47003, 15.294155], [3.397014, 5.645598, 14.675613], [4.75618, 7.983117, 14.126381], [3.397014, 2.045318, 13.456694], [4.75618, 4.311058, 12.773879], [3.397014, 6.598411, 12.160859], [4.75618, 0.691023, 11.534866], [3.397014, 2.938137, 10.879181], [4.75618, 5.242457, 10.247682], [3.397014, 7.489571, 9.591996], [4.75618, 1.582182, 8.966003], [3.397014, 3.869536, 8.352984], [4.75618, 6.135276, 7.670168], [3.397014, 0.197477, 7.000481], [4.75618, 2.534996, 6.451249], [3.397014, 4.710563, 5.832708], [6.115345, 7.547526, 16.382604], [7.47451, 1.568102, 17.001145], [6.115345, 3.905621, 17.550378], [7.47451, 6.122814, 18.220064], [6.115345, 0.233562, 18.90288], [7.47451, 2.520916, 19.515899], [6.115345, 4.768518, 20.141892], [7.47451, 7.015633, 20.797578], [6.115345, 1.164961, 0.329285], [7.47451, 3.412075, 0.98497], [6.115345, 5.659678, 1.610963], [7.47451, 7.947032, 2.223982], [6.115345, 2.05778, 2.906798], [7.47451, 4.274973, 3.576485], [6.115345, 6.612492, 4.125717], [7.47451, 0.633068, 4.744258], [7.47451, 3.47003, 15.294155], [6.115345, 5.645598, 14.675613], [7.47451, 7.983117, 14.126381], [6.115345, 2.045318, 13.456694], [7.47451, 4.311058, 12.773879], [6.115345, 6.598411, 12.160859], [7.47451, 0.691023, 11.534866], [6.115345, 2.938137, 10.879181], [7.47451, 5.242457, 10.247682], [6.115345, 7.489571, 9.591996], [7.47451, 1.582182, 8.966003], [6.115345, 3.869536, 8.352984], [7.47451, 6.135276, 7.670168], [6.115345, 0.197477, 7.000481], [7.47451, 2.534996, 6.451249], [6.115345, 4.710563, 5.832708]]}, "relaxed_by_dft_angstrom": {"symbols": ["Ir", "Ir", "Ir", "Ir", "Ir", "Ir", "Ir", "Ir", "Ir", "Ir", "Ir", "Ir", "Ir", "Ir", "Ir", "Ir", "Ir", "Ir", "Ir", "Ir", "Ir", "Ir", "Ir", "Ir", "Ir", "Ir", "Ir", "Ir", "Ir", "Ir", "Ir", "Ir", "Ir", "Ir", "Ir", "Ir", "Ir", "Ir", "Ir", "Ir", "Ir", "Ir", "Ir", "Ir", "Ir", "Ir", "Ir", "Ir", "Ir", "Ir", "Ir", "Ir", "Ir", "Ir", "Ir", "Ir", "Ir", "Ir", "Ir", "Ir", "Ir", "Ir", "Ir", "Ir", "Ir", "Ir", "Ir", "Ir", "Ir", "Ir", "Ir", "Ir", "Ir", "Ir", "Ir", "Ir", "Ir", "Ir", "Ir", "Ir", "Ir", "Ir", "Ir", "Ir", "Ir", "Ir", "Ir", "Ir", "Ir", "Ir", "Ir", "Ir", "Ir", "Ir", "Ir", "Ir"], "cell": [[8.154992, 0.0, 0.0], [0.0, 8.154992, 0.0], [0.0, 0.0, 21.099792]], "positions": [[0.678684, 7.545888, 16.38492], [2.037849, 1.570684, 17.001406], [0.678684, 3.912919, 17.555837], [2.037849, 6.133328, 18.237597], [0.678684, 0.245421, 18.905398], [2.037849, 2.519576, 19.513213], [0.678684, 4.77002, 20.144828], [2.037849, 7.016906, 20.796733], [0.678684, 1.163688, 0.330129], [2.037849, 3.410573, 0.982035], [0.678684, 5.661018, 1.613649], [2.037849, 7.935173, 2.221464], [0.678684, 2.047265, 2.889265], [2.037849, 4.267675, 3.571025], [0.678684, 6.609909, 4.125457], [2.037849, 0.634706, 4.741943], [2.037849, 3.468392, 15.291839], [0.678684, 5.64818, 14.675353], [2.037849, 7.990415, 14.120921], [0.678684, 2.055832, 13.439161], [2.037849, 4.322917, 12.77136], [0.678684, 6.597072, 12.163545], [2.037849, 0.692524, 11.531931], [0.678684, 2.93941, 10.880025], [2.037849, 5.241184, 10.246837], [0.678684, 7.488069, 9.594932], [2.037849, 1.583522, 8.963317], [0.678684, 3.857677, 8.355502], [2.037849, 6.124761, 7.687701], [0.678684, 0.190179, 7.005941], [2.037849, 2.532413, 6.45151], [0.678684, 4.712202, 5.835024], [3.397014, 7.545888, 16.38492], [4.75618, 1.570684, 17.001406], [3.397014, 3.912919, 17.555837], [4.75618, 6.133328, 18.237597], [3.397014, 0.245421, 18.905398], [4.75618, 2.519576, 19.513213], [3.397014, 4.77002, 20.144828], [4.75618, 7.016906, 20.796733], [3.397014, 1.163688, 0.330129], [4.75618, 3.410573, 0.982035], [3.397014, 5.661018, 1.613649], [4.75618, 7.935173, 2.221464], [3.397014, 2.047265, 2.889265], [4.75618, 4.267675, 3.571025], [3.397014, 6.609909, 4.125457], [4.75618, 0.634706, 4.741943], [4.75618, 3.468392, 15.291839], [3.397014, 5.64818, 14.675353], [4.75618, 7.990415, 14.120921], [3.397014, 2.055832, 13.439161], [4.75618, 4.322917, 12.77136], [3.397014, 6.597072, 12.163545], [4.75618, 0.692524, 11.531931], [3.397014, 2.93941, 10.880025], [4.75618, 5.241184, 10.246837], [3.397014, 7.488069, 9.594932], [4.75618, 1.583522, 8.963317], [3.397014, 3.857677, 8.355502], [4.75618, 6.124761, 7.687701], [3.397014, 0.190179, 7.005941], [4.75618, 2.532413, 6.45151], [3.397014, 4.712202, 5.835024], [6.115345, 7.545888, 16.38492], [7.47451, 1.570684, 17.001406], [6.115345, 3.912919, 17.555837], [7.47451, 6.133328, 18.237597], [6.115345, 0.245421, 18.905398], [7.47451, 2.519576, 19.513213], [6.115345, 4.77002, 20.144828], [7.47451, 7.016906, 20.796733], [6.115345, 1.163688, 0.330129], [7.47451, 3.410573, 0.982035], [6.115345, 5.661018, 1.613649], [7.47451, 7.935173, 2.221464], [6.115345, 2.047265, 2.889265], [7.47451, 4.267675, 3.571025], [6.115345, 6.609909, 4.125457], [7.47451, 0.634706, 4.741943], [7.47451, 3.468392, 15.291839], [6.115345, 5.64818, 14.675353], [7.47451, 7.990415, 14.120921], [6.115345, 2.055832, 13.439161], [7.47451, 4.322917, 12.77136], [6.115345, 6.597072, 12.163545], [7.47451, 0.692524, 11.531931], [6.115345, 2.93941, 10.880025], [7.47451, 5.241184, 10.246837], [6.115345, 7.488069, 9.594932], [7.47451, 1.583522, 8.963317], [6.115345, 3.857677, 8.355502], [7.47451, 6.124761, 7.687701], [6.115345, 0.190179, 7.005941], [7.47451, 2.532413, 6.45151], [6.115345, 4.712202, 5.835024]]}}, {"cell": "Σ9(221) tilt boundary with one V", "site": "in place of one Ir, 0.1 Å from site 6, with like sites only 2.70 Å apart, 12 neighbours at 2.58–2.76 Å and the next at 3.77", "energy_from_the_grain_eV": -0.248, "dft_version": "0.2.0", "k_mesh": [4, 4, 2], "energy_eV": -1138036.6965246429, "stress_GPa": [[2.2519, -0.0, -0.0], [-0.0, 0.5744, -0.1393], [-0.0, -0.1393, -0.2019]], "total_site_moment_bohr_magnetons": 0.0, "start_made_by": "relaxation in the learned potential PET-OMat", "start_angstrom": {"symbols": ["Ir", "Ir", "Ir", "Ir", "Ir", "Ir", "Ir", "Ir", "Ir", "Ir", "V", "Ir", "Ir", "Ir", "Ir", "Ir", "Ir", "Ir", "Ir", "Ir", "Ir", "Ir", "Ir", "Ir", "Ir", "Ir", "Ir", "Ir", "Ir", "Ir", "Ir", "Ir", "Ir", "Ir", "Ir", "Ir", "Ir", "Ir", "Ir", "Ir", "Ir", "Ir", "Ir", "Ir", "Ir", "Ir", "Ir", "Ir", "Ir", "Ir", "Ir", "Ir", "Ir", "Ir", "Ir", "Ir", "Ir", "Ir", "Ir", "Ir", "Ir", "Ir", "Ir", "Ir", "Ir", "Ir", "Ir", "Ir", "Ir", "Ir", "Ir", "Ir", "Ir", "Ir", "Ir", "Ir", "Ir", "Ir", "Ir", "Ir", "Ir", "Ir", "Ir", "Ir", "Ir", "Ir", "Ir", "Ir", "Ir", "Ir", "Ir", "Ir", "Ir", "Ir", "Ir", "Ir"], "cell": [[8.154992, 0.0, 0.0], [0.0, 8.154992, 0.0], [0.0, 0.0, 21.099792]], "positions": [[0.679628, 7.550435, 16.392548], [2.037266, 1.575471, 17.006913], [0.679628, 3.927514, 17.551152], [2.035526, 6.140184, 18.248565], [0.679628, 0.252382, 18.916344], [2.037456, 2.519526, 19.526795], [0.679628, 4.778651, 20.174897], [2.019805, 7.004213, 20.814722], [0.679628, 1.165012, 0.339351], [2.016623, 3.437647, 0.994207], [0.679628, 5.656765, 1.673429], [2.026587, 7.917407, 2.214703], [0.679628, 2.047299, 2.888488], [2.021232, 4.278405, 3.545769], [0.679628, 6.60097, 4.096077], [2.033856, 0.646616, 4.738142], [2.038882, 3.468858, 15.297109], [0.679628, 5.650206, 14.683634], [2.038144, 7.991757, 14.125038], [0.679628, 2.058092, 13.442431], [2.039062, 4.325924, 12.775779], [0.679628, 6.599892, 12.168378], [2.039108, 0.695884, 11.535235], [0.679628, 2.943986, 10.883317], [2.038287, 5.244905, 10.249241], [0.679628, 7.492163, 9.597794], [2.040056, 1.588161, 8.96838], [0.679628, 3.862204, 8.355427], [2.035787, 6.129912, 7.686339], [0.679628, 0.203579, 7.015713], [2.040565, 2.537535, 6.457388], [0.679628, 4.710038, 5.827731], [3.399824, 7.551075, 16.386249], [4.757124, 1.579084, 17.027009], [3.394476, 3.918774, 17.568127], [4.757124, 6.139395, 18.251277], [3.404868, 0.25561, 18.899498], [4.757124, 2.531326, 19.531739], [3.397037, 4.780628, 20.162811], [4.757124, 7.022874, 20.815156], [3.405639, 1.145427, 0.334945], [4.757124, 3.422154, 0.989916], [3.340212, 5.665807, 1.62325], [4.757124, 7.928414, 2.228133], [3.407023, 2.064257, 2.892512], [4.757124, 4.263407, 3.572261], [3.394005, 6.616135, 4.130006], [4.757124, 0.638685, 4.742377], [4.757124, 3.466615, 15.301975], [3.398419, 5.650169, 14.681065], [4.757124, 7.989723, 14.120629], [3.398706, 2.058004, 13.444494], [4.757124, 4.325323, 12.777834], [3.397622, 6.599895, 12.166615], [4.757124, 0.694559, 11.53232], [3.398325, 2.943275, 10.884533], [4.757124, 5.244617, 10.251402], [3.398226, 7.490936, 9.594545], [4.757124, 1.588529, 8.963851], [3.398305, 3.861815, 8.358111], [4.757124, 6.12924, 7.692062], [3.39675, 0.194231, 7.004489], [4.757124, 2.539974, 6.449979], [3.399167, 4.721275, 5.836191], [6.114424, 7.551075, 16.386249], [7.476982, 1.575471, 17.006913], [6.119771, 3.918774, 17.568127], [7.478721, 6.140184, 18.248565], [6.109379, 0.25561, 18.899498], [7.476791, 2.519526, 19.526795], [6.117211, 4.780628, 20.162811], [7.494443, 7.004213, 20.814722], [6.108609, 1.145427, 0.334945], [7.497625, 3.437647, 0.994207], [6.174035, 5.665807, 1.62325], [7.487661, 7.917407, 2.214703], [6.107224, 2.064257, 2.892512], [7.493016, 4.278405, 3.545769], [6.120242, 6.616135, 4.130006], [7.480391, 0.646616, 4.738142], [7.475365, 3.468858, 15.297109], [6.115828, 5.650169, 14.681065], [7.476104, 7.991757, 14.125038], [6.115542, 2.058004, 13.444494], [7.475186, 4.325924, 12.775779], [6.116626, 6.599895, 12.166615], [7.475139, 0.695884, 11.535235], [6.115922, 2.943275, 10.884533], [7.475961, 5.244905, 10.249241], [6.116022, 7.490936, 9.594545], [7.474191, 1.588161, 8.96838], [6.115943, 3.861815, 8.358111], [7.47846, 6.129912, 7.686339], [6.117498, 0.194231, 7.004489], [7.473683, 2.537535, 6.457388], [6.11508, 4.721275, 5.836191]]}, "relaxed_by_dft_angstrom": {"symbols": ["Ir", "Ir", "Ir", "Ir", "Ir", "Ir", "Ir", "Ir", "Ir", "Ir", "V", "Ir", "Ir", "Ir", "Ir", "Ir", "Ir", "Ir", "Ir", "Ir", "Ir", "Ir", "Ir", "Ir", "Ir", "Ir", "Ir", "Ir", "Ir", "Ir", "Ir", "Ir", "Ir", "Ir", "Ir", "Ir", "Ir", "Ir", "Ir", "Ir", "Ir", "Ir", "Ir", "Ir", "Ir", "Ir", "Ir", "Ir", "Ir", "Ir", "Ir", "Ir", "Ir", "Ir", "Ir", "Ir", "Ir", "Ir", "Ir", "Ir", "Ir", "Ir", "Ir", "Ir", "Ir", "Ir", "Ir", "Ir", "Ir", "Ir", "Ir", "Ir", "Ir", "Ir", "Ir", "Ir", "Ir", "Ir", "Ir", "Ir", "Ir", "Ir", "Ir", "Ir", "Ir", "Ir", "Ir", "Ir", "Ir", "Ir", "Ir", "Ir", "Ir", "Ir", "Ir", "Ir"], "cell": [[8.154992, 0.0, 0.0], [0.0, 8.154992, 0.0], [0.0, 0.0, 21.099792]], "positions": [[0.679628, 7.546734, 16.39564], [2.039574, 1.572167, 17.004067], [0.679628, 3.924914, 17.552973], [2.034486, 6.136823, 18.244354], [0.679628, 0.25392, 18.917154], [2.037155, 2.518609, 19.525141], [0.679628, 4.775374, 20.178341], [2.016483, 7.004915, 20.814299], [0.679628, 1.167106, 0.339961], [2.017636, 3.430986, 0.995867], [0.679628, 5.653219, 1.695815], [2.025362, 7.922452, 2.213536], [0.679628, 2.05043, 2.889238], [2.022029, 4.273348, 3.55285], [0.679628, 6.5961, 4.099217], [2.032358, 0.644809, 4.739855], [2.03991, 3.470857, 15.296589], [0.679628, 5.651598, 14.679987], [2.037095, 7.993734, 14.127629], [0.679628, 2.059709, 13.445627], [2.038513, 4.326317, 12.774284], [0.679628, 6.601503, 12.166653], [2.038816, 0.69702, 11.536603], [0.679628, 2.944766, 10.882771], [2.03824, 5.247773, 10.247757], [0.679628, 7.495623, 9.596891], [2.039639, 1.589072, 8.970165], [0.679628, 3.862679, 8.356073], [2.035998, 6.133034, 7.68326], [0.679628, 0.204064, 7.011335], [2.039958, 2.539557, 6.456731], [0.679628, 4.709485, 5.830894], [3.401441, 7.546151, 16.387192], [4.757124, 1.578256, 17.026584], [3.393987, 3.917529, 17.568417], [4.757124, 6.134879, 18.251845], [3.40628, 0.252764, 18.900865], [4.757124, 2.532626, 19.526548], [3.394808, 4.777903, 20.165538], [4.757124, 7.019809, 20.813207], [3.406893, 1.146914, 0.335364], [4.757124, 3.423622, 0.98992], [3.341187, 5.663087, 1.6211], [4.757124, 7.925488, 2.225858], [3.411628, 2.060103, 2.890602], [4.757124, 4.265246, 3.575077], [3.393393, 6.617737, 4.125105], [4.757124, 0.636013, 4.743455], [4.757124, 3.467, 15.2993], [3.398314, 5.651181, 14.678166], [4.757124, 7.993602, 14.123223], [3.398878, 2.058358, 13.444548], [4.757124, 4.325589, 12.777039], [3.397335, 6.601722, 12.166385], [4.757124, 0.696202, 11.534311], [3.398465, 2.944946, 10.882503], [4.757124, 5.246751, 10.250166], [3.39869, 7.493557, 9.596268], [4.757124, 1.590733, 8.963361], [3.398795, 3.86607, 8.356074], [4.757124, 6.134224, 7.690293], [3.396886, 0.194894, 7.004427], [4.757124, 2.539125, 6.449661], [3.400203, 4.723687, 5.83433], [6.112807, 7.546151, 16.387192], [7.474674, 1.572167, 17.004067], [6.12026, 3.917529, 17.568417], [7.479762, 6.136823, 18.244354], [6.107968, 0.252764, 18.900865], [7.477093, 2.518609, 19.525141], [6.11944, 4.777903, 20.165538], [7.497765, 7.004915, 20.814299], [6.107355, 1.146914, 0.335364], [7.496612, 3.430986, 0.995867], [6.173061, 5.663087, 1.6211], [7.488885, 7.922452, 2.213536], [6.10262, 2.060103, 2.890602], [7.492219, 4.273348, 3.55285], [6.120855, 6.617737, 4.125105], [7.481889, 0.644809, 4.739855], [7.474338, 3.470857, 15.296589], [6.115934, 5.651181, 14.678166], [7.477153, 7.993734, 14.127629], [6.115369, 2.058358, 13.444548], [7.475734, 4.326317, 12.774284], [6.116912, 6.601722, 12.166385], [7.475431, 0.69702, 11.536603], [6.115783, 2.944946, 10.882503], [7.476008, 5.247773, 10.247757], [6.115557, 7.493557, 9.596268], [7.474609, 1.589072, 8.970165], [6.115453, 3.86607, 8.356074], [7.47825, 6.133034, 7.68326], [6.117362, 0.194894, 7.004427], [7.474289, 2.539557, 6.456731], [6.114044, 4.723687, 5.83433]]}}, {"cell": "Σ9(221) tilt boundary with one V", "site": "in place of one Ir, 0.0 Å from site 5, with like sites only 2.72 Å apart, 12 neighbours at 2.63–2.72 Å and the next at 3.79", "energy_from_the_grain_eV": -0.014, "dft_version": "0.2.0", "k_mesh": [4, 4, 2], "energy_eV": -1138036.4620506319, "stress_GPa": [[2.1523, -0.0, -0.0], [-0.0, 0.5951, 0.131], [-0.0, 0.131, -0.1184]], "total_site_moment_bohr_magnetons": 0.0, "start_made_by": "relaxation in the learned potential PET-OMat", "start_angstrom": {"symbols": ["Ir", "Ir", "Ir", "Ir", "Ir", "Ir", "Ir", "Ir", "Ir", "Ir", "Ir", "Ir", "Ir", "Ir", "Ir", "Ir", "Ir", "Ir", "Ir", "Ir", "Ir", "Ir", "Ir", "Ir", "Ir", "Ir", "Ir", "Ir", "Ir", "Ir", "Ir", "Ir", "Ir", "Ir", "Ir", "Ir", "Ir", "Ir", "Ir", "Ir", "Ir", "Ir", "Ir", "Ir", "Ir", "Ir", "Ir", "Ir", "Ir", "Ir", "Ir", "Ir", "Ir", "Ir", "Ir", "Ir", "Ir", "Ir", "Ir", "Ir", "Ir", "Ir", "Ir", "Ir", "Ir", "Ir", "Ir", "Ir", "Ir", "Ir", "Ir", "Ir", "Ir", "Ir", "Ir", "V", "Ir", "Ir", "Ir", "Ir", "Ir", "Ir", "Ir", "Ir", "Ir", "Ir", "Ir", "Ir", "Ir", "Ir", "Ir", "Ir", "Ir", "Ir", "Ir", "Ir"], "cell": [[8.154992, 0.0, 0.0], [0.0, 8.154992, 0.0], [0.0, 0.0, 21.099792]], "positions": [[0.677852, 7.549471, 16.392027], [2.037517, 1.572088, 17.004344], [0.678554, 3.923282, 17.56123], [2.034758, 6.144593, 18.252583], [0.676178, 0.254988, 18.916193], [2.041086, 2.538469, 19.507618], [0.675447, 4.781079, 20.159778], [2.038878, 7.033508, 20.812101], [0.660978, 1.159837, 0.357336], [2.046752, 3.402362, 0.984908], [0.662339, 5.697192, 1.633415], [1.981893, 7.944085, 2.228516], [0.661913, 2.034702, 2.871009], [2.044344, 4.297702, 3.570024], [0.673032, 6.644665, 4.1275], [2.040125, 0.648912, 4.734697], [2.040055, 3.472308, 15.298202], [0.679978, 5.65101, 14.678574], [2.038716, 7.991231, 14.126588], [0.679642, 2.055835, 13.443577], [2.039097, 4.32195, 12.775193], [0.679809, 6.596916, 12.166294], [2.039134, 0.690882, 11.534461], [0.679527, 2.937526, 10.882899], [2.038488, 5.2393, 10.2496], [0.679014, 7.484415, 9.594871], [2.039121, 1.578926, 8.966536], [0.680044, 3.855807, 8.359096], [2.038854, 6.119635, 7.686587], [0.67716, 0.184978, 6.999197], [2.040873, 2.52768, 6.46042], [0.673493, 4.696833, 5.83114], [3.397958, 7.547219, 16.393058], [4.7584, 1.572088, 17.004344], [3.397958, 3.906807, 17.575342], [4.761159, 6.144593, 18.252583], [3.397958, 0.255091, 18.916597], [4.754831, 2.538469, 19.507618], [3.397958, 4.788355, 20.160153], [4.757039, 7.033508, 20.812101], [3.397958, 1.178362, 0.341649], [4.749165, 3.402362, 0.984908], [3.397958, 5.677176, 1.619587], [4.814024, 7.944085, 2.228516], [3.397958, 2.051304, 2.88641], [4.751573, 4.297702, 3.570024], [3.397958, 6.617379, 4.120616], [4.755792, 0.648912, 4.734697], [4.755862, 3.472308, 15.298202], [3.397958, 5.65223, 14.678549], [4.757201, 7.991231, 14.126588], [3.397958, 2.056341, 13.445093], [4.75682, 4.32195, 12.775193], [3.397958, 6.596829, 12.16632], [4.756783, 0.690882, 11.534461], [3.397958, 2.937346, 10.883842], [4.757429, 5.2393, 10.2496], [3.397958, 7.48436, 9.594838], [4.756795, 1.578926, 8.966536], [3.397958, 3.854543, 8.359504], [4.757063, 6.119635, 7.686587], [3.397958, 0.184529, 7.00124], [4.755044, 2.52768, 6.46042], [3.397958, 4.705285, 5.839114], [6.118065, 7.549471, 16.392027], [7.475454, 1.577009, 17.014045], [6.117363, 3.923282, 17.56123], [7.475454, 6.136254, 18.23533], [6.119739, 0.254988, 18.916193], [7.475454, 2.528866, 19.52704], [6.12047, 4.781079, 20.159778], [7.475454, 7.04417, 20.843618], [6.134939, 1.159837, 0.357336], [7.475454, 3.423696, 0.992767], [6.133578, 5.697192, 1.633415], [7.475454, 7.908533, 2.241583], [6.134004, 2.034702, 2.871009], [7.475454, 4.284014, 3.571918], [6.122884, 6.644665, 4.1275], [7.475454, 0.646177, 4.718119], [7.475454, 3.469417, 15.297253], [6.115939, 5.65101, 14.678574], [7.475454, 7.989962, 14.124241], [6.116275, 2.055835, 13.443577], [7.475454, 4.321816, 12.775853], [6.116108, 6.596916, 12.166294], [7.475454, 0.691661, 11.534839], [6.116389, 2.937526, 10.882899], [7.475454, 5.239612, 10.250438], [6.116903, 7.484415, 9.594871], [7.475454, 1.577894, 8.964762], [6.115873, 3.855807, 8.359096], [7.475454, 6.119652, 7.688324], [6.118756, 0.184978, 6.999197], [7.475454, 2.526309, 6.463083], [6.122424, 4.696833, 5.83114]]}, "relaxed_by_dft_angstrom": {"symbols": ["Ir", "Ir", "Ir", "Ir", "Ir", "Ir", "Ir", "Ir", "Ir", "Ir", "Ir", "Ir", "Ir", "Ir", "Ir", "Ir", "Ir", "Ir", "Ir", "Ir", "Ir", "Ir", "Ir", "Ir", "Ir", "Ir", "Ir", "Ir", "Ir", "Ir", "Ir", "Ir", "Ir", "Ir", "Ir", "Ir", "Ir", "Ir", "Ir", "Ir", "Ir", "Ir", "Ir", "Ir", "Ir", "Ir", "Ir", "Ir", "Ir", "Ir", "Ir", "Ir", "Ir", "Ir", "Ir", "Ir", "Ir", "Ir", "Ir", "Ir", "Ir", "Ir", "Ir", "Ir", "Ir", "Ir", "Ir", "Ir", "Ir", "Ir", "Ir", "Ir", "Ir", "Ir", "Ir", "V", "Ir", "Ir", "Ir", "Ir", "Ir", "Ir", "Ir", "Ir", "Ir", "Ir", "Ir", "Ir", "Ir", "Ir", "Ir", "Ir", "Ir", "Ir", "Ir", "Ir"], "cell": [[8.154992, 0.0, 0.0], [0.0, 8.154992, 0.0], [0.0, 0.0, 21.099792]], "positions": [[0.678945, 7.549462, 16.391526], [2.036108, 1.571496, 17.005545], [0.679333, 3.923234, 17.562034], [2.034775, 6.142441, 18.249119], [0.674343, 0.254522, 18.917241], [2.040499, 2.54003, 19.505877], [0.675166, 4.777111, 20.159916], [2.038761, 7.034805, 20.810673], [0.660024, 1.160736, 0.360418], [2.049711, 3.398339, 0.985607], [0.664825, 5.691814, 1.632318], [1.986032, 7.948202, 2.229019], [0.661425, 2.037967, 2.880153], [2.048153, 4.298222, 3.570249], [0.671295, 6.64211, 4.121878], [2.035022, 0.640908, 4.736683], [2.040413, 3.469325, 15.296941], [0.679406, 5.650128, 14.679333], [2.039395, 7.98922, 14.12443], [0.678083, 2.054426, 13.444443], [2.038249, 4.321565, 12.774878], [0.679659, 6.597177, 12.165844], [2.039958, 0.691481, 11.535114], [0.679575, 2.937937, 10.881789], [2.039043, 5.24034, 10.249363], [0.677895, 7.48572, 9.594146], [2.038852, 1.581255, 8.966462], [0.680701, 3.855822, 8.35623], [2.040646, 6.122996, 7.684954], [0.679608, 0.187793, 7.001936], [2.04169, 2.531447, 6.456952], [0.672413, 4.704295, 5.830682], [3.397958, 7.549985, 16.391903], [4.759808, 1.571496, 17.005545], [3.397958, 3.912291, 17.570733], [4.761142, 6.142441, 18.249119], [3.397958, 0.254162, 18.918342], [4.755417, 2.54003, 19.505877], [3.397958, 4.786226, 20.161073], [4.757156, 7.034805, 20.810673], [3.397958, 1.175004, 0.339972], [4.746206, 3.398339, 0.985607], [3.397958, 5.677995, 1.619042], [4.809885, 7.948202, 2.229019], [3.397958, 2.056681, 2.890904], [4.747764, 4.298222, 3.570249], [3.397958, 6.61735, 4.120158], [4.760895, 0.640908, 4.736683], [4.755504, 3.469325, 15.296941], [3.397958, 5.650854, 14.67996], [4.756521, 7.98922, 14.12443], [3.397958, 2.055867, 13.447374], [4.757668, 4.321565, 12.774878], [3.397958, 6.595971, 12.166958], [4.755958, 0.691481, 11.535114], [3.397958, 2.938379, 10.884158], [4.756874, 5.24034, 10.249363], [3.397958, 7.486701, 9.595555], [4.757065, 1.581255, 8.966462], [3.397958, 3.855518, 8.360634], [4.75527, 6.122996, 7.684954], [3.397958, 0.187655, 7.002891], [4.754227, 2.531447, 6.456952], [3.397958, 4.710379, 5.840516], [6.116971, 7.549462, 16.391526], [7.475454, 1.578189, 17.013654], [6.116584, 3.923234, 17.562034], [7.475454, 6.133198, 18.227483], [6.121573, 0.254522, 18.917241], [7.475454, 2.527496, 19.524773], [6.120751, 4.777111, 20.159916], [7.475454, 7.042598, 20.844088], [6.135893, 1.160736, 0.360418], [7.475454, 3.422866, 0.992091], [6.131091, 5.691814, 1.632318], [7.475454, 7.908349, 2.249455], [6.134491, 2.037967, 2.880153], [7.475454, 4.282363, 3.571831], [6.124622, 6.64211, 4.121878], [7.475454, 0.63894, 4.727362], [7.475454, 3.470819, 15.298334], [6.11651, 5.650128, 14.679333], [7.475454, 7.988112, 14.125474], [6.117834, 2.054426, 13.444443], [7.475454, 4.321304, 12.775121], [6.116257, 6.597177, 12.165844], [7.475454, 0.691138, 11.536306], [6.116342, 2.937937, 10.881789], [7.475454, 5.239293, 10.247517], [6.118021, 7.48572, 9.594146], [7.475454, 1.579335, 8.964861], [6.115215, 3.855822, 8.35623], [7.475454, 6.120478, 7.686637], [6.116308, 0.187793, 7.001936], [7.475454, 2.522382, 6.459488], [6.123503, 4.704295, 5.830682]]}}, {"cell": "Σ9(221) tilt boundary with one V", "site": "in place of one Ir, 0.0 Å from site 4, with like sites only 2.72 Å apart, 11 neighbours at 2.66–2.69 Å and the next at 3.80", "energy_from_the_grain_eV": 0.225, "dft_version": "0.2.0", "k_mesh": [4, 4, 2], "energy_eV": -1138036.2230051223, "stress_GPa": [[2.0277, -0.0, -0.0], [-0.0, 0.444, 0.0654], [-0.0, 0.0654, -0.0545]], "total_site_moment_bohr_magnetons": 0.0, "start_made_by": "relaxation in the learned potential PET-OMat", "start_angstrom": {"symbols": ["Ir", "Ir", "Ir", "Ir", "Ir", "Ir", "Ir", "Ir", "Ir", "Ir", "Ir", "Ir", "Ir", "Ir", "Ir", "Ir", "Ir", "Ir", "Ir", "Ir", "Ir", "Ir", "Ir", "Ir", "Ir", "Ir", "Ir", "Ir", "V", "Ir", "Ir", "Ir", "Ir", "Ir", "Ir", "Ir", "Ir", "Ir", "Ir", "Ir", "Ir", "Ir", "Ir", "Ir", "Ir", "Ir", "Ir", "Ir", "Ir", "Ir", "Ir", "Ir", "Ir", "Ir", "Ir", "Ir", "Ir", "Ir", "Ir", "Ir", "Ir", "Ir", "Ir", "Ir", "Ir", "Ir", "Ir", "Ir", "Ir", "Ir", "Ir", "Ir", "Ir", "Ir", "Ir", "Ir", "Ir", "Ir", "Ir", "Ir", "Ir", "Ir", "Ir", "Ir", "Ir", "Ir", "Ir", "Ir", "Ir", "Ir", "Ir", "Ir", "Ir", "Ir", "Ir", "Ir"], "cell": [[8.154992, 0.0, 0.0], [0.0, 8.154992, 0.0], [0.0, 0.0, 21.099792]], "positions": [[0.681247, 7.559509, 16.386731], [2.038793, 1.584537, 17.013379], [0.679527, 3.926782, 17.558502], [2.038793, 6.148892, 18.243977], [0.679635, 0.259827, 18.911789], [2.038793, 2.535137, 19.52264], [0.679995, 4.787328, 20.151347], [2.038793, 7.034456, 20.804474], [0.679648, 1.179388, 0.340107], [2.038793, 3.43032, 0.988722], [0.680665, 5.684576, 1.625277], [2.038793, 7.950397, 2.234057], [0.679202, 2.069315, 2.89598], [2.038793, 4.290633, 3.572116], [0.682415, 6.630705, 4.162078], [2.038793, 0.659842, 4.744853], [2.038793, 3.465552, 15.293318], [0.676631, 5.647448, 14.682349], [2.038793, 7.977582, 14.113548], [0.681364, 2.04686, 13.441928], [2.038793, 4.30882, 12.797503], [0.684158, 6.586816, 12.15774], [2.038793, 0.685103, 11.526525], [0.683382, 2.930729, 10.876051], [2.038793, 5.244736, 10.214667], [0.701253, 7.461433, 9.572013], [2.038793, 1.568238, 8.959949], [0.699003, 3.871155, 8.35418], [2.038793, 6.099393, 7.723637], [0.695744, 0.167222, 7.011115], [2.038793, 2.523612, 6.470608], [0.695779, 4.688275, 5.841325], [3.396339, 7.559509, 16.386731], [4.757747, 1.58124, 17.012185], [3.398059, 3.926782, 17.558502], [4.756813, 6.148882, 18.244064], [3.397952, 0.259827, 18.911789], [4.757177, 2.535451, 19.521993], [3.397591, 4.787328, 20.151347], [4.757629, 7.034094, 20.806186], [3.397938, 1.179388, 0.340107], [4.758067, 3.430116, 0.988433], [3.396922, 5.684576, 1.625277], [4.757129, 7.949909, 2.235483], [3.398385, 2.069315, 2.89598], [4.758998, 4.300536, 3.561986], [3.395171, 6.630705, 4.162078], [4.757767, 0.660755, 4.749236], [4.760157, 3.46216, 15.290036], [3.400955, 5.647448, 14.682349], [4.756897, 7.978497, 14.121031], [3.396222, 2.04686, 13.441928], [4.754832, 4.319174, 12.76889], [3.393428, 6.586816, 12.15774], [4.763505, 0.69189, 11.544449], [3.394204, 2.930729, 10.876051], [4.759842, 5.238977, 10.240073], [3.376333, 7.461433, 9.572013], [4.766295, 1.552273, 8.964134], [3.378584, 3.871155, 8.35418], [4.707925, 6.107502, 7.695346], [3.381842, 0.167222, 7.011115], [4.766987, 2.536006, 6.469125], [3.381807, 4.688275, 5.841325], [6.116289, 7.557251, 16.387086], [7.474831, 1.58124, 17.012185], [6.116289, 3.927755, 17.55702], [7.475765, 6.148882, 18.244064], [6.116289, 0.258953, 18.912854], [7.475402, 2.535451, 19.521993], [6.116289, 4.787511, 20.150189], [7.474949, 7.034094, 20.806186], [6.116289, 1.179198, 0.34022], [7.474511, 3.430116, 0.988433], [6.116289, 5.683734, 1.625089], [7.475449, 7.949909, 2.235483], [6.116289, 2.06848, 2.896952], [7.47358, 4.300536, 3.561986], [6.116289, 6.627375, 4.16266], [7.474811, 0.660755, 4.749236], [7.472421, 3.46216, 15.290036], [6.116289, 5.645213, 14.68131], [7.475681, 7.978497, 14.121031], [6.116289, 2.046905, 13.434434], [7.477746, 4.319174, 12.76889], [6.116289, 6.58894, 12.160505], [7.469073, 0.69189, 11.544449], [6.116289, 2.93503, 10.875106], [7.472737, 5.238977, 10.240073], [6.116289, 7.480271, 9.585031], [7.466283, 1.552273, 8.964134], [6.116289, 3.854496, 8.362199], [7.524653, 6.107502, 7.695346], [6.116289, 0.151892, 6.998583], [7.465591, 2.536006, 6.469125], [6.116289, 4.692632, 5.842619]]}, "relaxed_by_dft_angstrom": {"symbols": ["Ir", "Ir", "Ir", "Ir", "Ir", "Ir", "Ir", "Ir", "Ir", "Ir", "Ir", "Ir", "Ir", "Ir", "Ir", "Ir", "Ir", "Ir", "Ir", "Ir", "Ir", "Ir", "Ir", "Ir", "Ir", "Ir", "Ir", "Ir", "V", "Ir", "Ir", "Ir", "Ir", "Ir", "Ir", "Ir", "Ir", "Ir", "Ir", "Ir", "Ir", "Ir", "Ir", "Ir", "Ir", "Ir", "Ir", "Ir", "Ir", "Ir", "Ir", "Ir", "Ir", "Ir", "Ir", "Ir", "Ir", "Ir", "Ir", "Ir", "Ir", "Ir", "Ir", "Ir", "Ir", "Ir", "Ir", "Ir", "Ir", "Ir", "Ir", "Ir", "Ir", "Ir", "Ir", "Ir", "Ir", "Ir", "Ir", "Ir", "Ir", "Ir", "Ir", "Ir", "Ir", "Ir", "Ir", "Ir", "Ir", "Ir", "Ir", "Ir", "Ir", "Ir", "Ir", "Ir"], "cell": [[8.154992, 0.0, 0.0], [0.0, 8.154992, 0.0], [0.0, 0.0, 21.099792]], "positions": [[0.681338, 7.560899, 16.387117], [2.038793, 1.585833, 17.018023], [0.679343, 3.929336, 17.556568], [2.038793, 6.146279, 18.244348], [0.679891, 0.257844, 18.91321], [2.038793, 2.534425, 19.523754], [0.68009, 4.784763, 20.154486], [2.038793, 7.031161, 20.805602], [0.680335, 1.176594, 0.339294], [2.038793, 3.424603, 0.990869], [0.680285, 5.677241, 1.626763], [2.038793, 7.950202, 2.236391], [0.679139, 2.063226, 2.900967], [2.038793, 4.279167, 3.577688], [0.682673, 6.625275, 4.152891], [2.038793, 0.647727, 4.748392], [2.038793, 3.456968, 15.291822], [0.678478, 5.645868, 14.68322], [2.038793, 7.972474, 14.111654], [0.682175, 2.04715, 13.443149], [2.038793, 4.310963, 12.800747], [0.685906, 6.590279, 12.155047], [2.038793, 0.6864, 11.530379], [0.684656, 2.935634, 10.874385], [2.038793, 5.24822, 10.205952], [0.699566, 7.46708, 9.571798], [2.038793, 1.569647, 8.96407], [0.700682, 3.872423, 8.350923], [2.038793, 6.115346, 7.692996], [0.697264, 0.174944, 7.01568], [2.038793, 2.523751, 6.465357], [0.701119, 4.694252, 5.842179], [3.396248, 7.560899, 16.387117], [4.757624, 1.580334, 17.013418], [3.398243, 3.929336, 17.556568], [4.75508, 6.145603, 18.243527], [3.397695, 0.257844, 18.91321], [4.758067, 2.53468, 19.523164], [3.397496, 4.784763, 20.154486], [4.757484, 7.030453, 20.807446], [3.397251, 1.176594, 0.339294], [4.756993, 3.425026, 0.991577], [3.397301, 5.677241, 1.626763], [4.758144, 7.951308, 2.236075], [3.398447, 2.063226, 2.900967], [4.75979, 4.292596, 3.566275], [3.394913, 6.625275, 4.152891], [4.759441, 0.647123, 4.757488], [4.762286, 3.459082, 15.290549], [3.399108, 5.645868, 14.68322], [4.756226, 7.978213, 14.12187], [3.395411, 2.04715, 13.443149], [4.752928, 4.322447, 12.770054], [3.39168, 6.590279, 12.155047], [4.764356, 0.693044, 11.542114], [3.392931, 2.935634, 10.874385], [4.758753, 5.241435, 10.237912], [3.37802, 7.46708, 9.571798], [4.767725, 1.562384, 8.966641], [3.376905, 3.872423, 8.350923], [4.710789, 6.116393, 7.690997], [3.380322, 0.174944, 7.01568], [4.768263, 2.542675, 6.463632], [3.376467, 4.694252, 5.842179], [6.116289, 7.555691, 16.389981], [7.474954, 1.580334, 17.013418], [6.116289, 3.927748, 17.557106], [7.477498, 6.145603, 18.243527], [6.116289, 0.255602, 18.915432], [7.474511, 2.53468, 19.523164], [6.116289, 4.785158, 20.152388], [7.475094, 7.030453, 20.807446], [6.116289, 1.178786, 0.338346], [7.475585, 3.425026, 0.991577], [6.116289, 5.677933, 1.62125], [7.474434, 7.951308, 2.236075], [6.116289, 2.06426, 2.90259], [7.472789, 4.292596, 3.566275], [6.116289, 6.618416, 4.14534], [7.473138, 0.647123, 4.757488], [7.470292, 3.459082, 15.290549], [6.116289, 5.644799, 14.679704], [7.476352, 7.978213, 14.12187], [6.116289, 2.047336, 13.435463], [7.479651, 4.322447, 12.770054], [6.116289, 6.59258, 12.161081], [7.468222, 0.693044, 11.542114], [6.116289, 2.944282, 10.878641], [7.473826, 5.241435, 10.237912], [6.116289, 7.484139, 9.579491], [7.464853, 1.562384, 8.966641], [6.116289, 3.86173, 8.358238], [7.521789, 6.116393, 7.690997], [6.116289, 0.166576, 7.008647], [7.464316, 2.542675, 6.463632], [6.116289, 4.703137, 5.845584]]}}, {"cell": "clean Σ5(100) twist boundary", "k_mesh": [4, 4, 2], "energy_eV": -1194859.4701847893, "stress_GPa": [[1.1588, 0.0, -0.0], [0.0, 1.1588, -0.0], [-0.0, -0.0, -0.0754]], "total_site_moment_bohr_magnetons": 0.0, "start_made_by": "relaxation in the learned potential PET-OMat", "start_angstrom": {"symbols": ["Ir", "Ir", "Ir", "Ir", "Ir", "Ir", "Ir", "Ir", "Ir", "Ir", "Ir", "Ir", "Ir", "Ir", "Ir", "Ir", "Ir", "Ir", "Ir", "Ir", "Ir", "Ir", "Ir", "Ir", "Ir", "Ir", "Ir", "Ir", "Ir", "Ir", "Ir", "Ir", "Ir", "Ir", "Ir", "Ir", "Ir", "Ir", "Ir", "Ir", "Ir", "Ir", "Ir", "Ir", "Ir", "Ir", "Ir", "Ir", "Ir", "Ir", "Ir", "Ir", "Ir", "Ir", "Ir", "Ir", "Ir", "Ir", "Ir", "Ir", "Ir", "Ir", "Ir", "Ir", "Ir", "Ir", "Ir", "Ir", "Ir", "Ir", "Ir", "Ir", "Ir", "Ir", "Ir", "Ir", "Ir", "Ir", "Ir", "Ir", "Ir", "Ir", "Ir", "Ir", "Ir", "Ir", "Ir", "Ir", "Ir", "Ir", "Ir", "Ir", "Ir", "Ir", "Ir", "Ir", "Ir", "Ir", "Ir", "Ir"], "cell": [[8.154992, -2.718331, 0.0], [2.718331, 8.154992, 0.0], [0.0, 0.0, 19.742347]], "positions": [[7.869283, 2.595822, 15.988412], [2.447901, 2.577723, 15.988412], [2.449311, 5.312743, 15.67118], [10.605713, 5.329432, 15.988412], [7.902661, -0.125328, 15.988412], [9.24627, 3.935602, 17.812352], [3.807344, 3.971553, 17.812352], [6.508831, 1.234114, 17.812352], [1.090146, 1.235247, 17.849702], [9.263113, 1.236379, 17.812352], [10.581943, 5.308382, 0.010557], [7.881611, -0.101558, 0.010557], [7.890333, 2.572052, 0.010557], [2.471671, 2.598773, 0.010557], [2.449311, 5.312743, 0.010557], [1.090146, 1.235247, 1.913758], [9.263113, 1.236379, 1.951109], [9.24627, 3.935602, 1.951109], [3.807344, 3.971553, 1.951109], [6.508831, 1.234114, 1.951109], [2.447901, 2.577723, 3.775049], [2.449311, 5.312743, 4.09228], [5.169051, 2.611102, 3.775049], [7.902661, -0.125328, 3.775049], [7.869283, 2.595822, 3.775049], [8.715669, 2.313693, 13.646222], [2.73003, 3.424109, 13.646222], [10.323584, 4.483046, 13.646222], [7.056275, 0.1568, 13.646222], [1.090146, 1.235247, 13.963454], [2.449311, 5.312743, 11.784931], [4.635667, 3.695446, 11.822282], [6.784939, 2.062438, 11.822282], [8.987006, 0.408056, 11.822282], [8.417947, 4.211709, 11.822282], [7.087378, 0.163186, 9.88173], [1.090146, 1.235247, 9.88173], [8.684567, 2.307308, 9.88173], [2.736415, 3.393007, 9.88173], [10.317198, 4.514148, 9.88173], [8.987006, 0.408056, 7.941179], [2.981285, 1.493379, 7.941179], [2.449311, 5.312743, 7.978529], [4.635667, 3.695446, 7.941179], [6.784939, 2.062438, 7.941179], [2.73003, 3.424109, 6.117239], [10.323584, 4.483046, 6.117239], [7.056275, 0.1568, 6.117239], [1.090146, 1.235247, 5.800007], [8.715669, 2.313693, 6.117239], [2.432621, -0.122508, 15.988412], [7.884562, 5.296053, 15.988412], [5.167641, -0.123918, 15.67118], [5.169051, 2.611102, 15.988412], [5.184331, 5.311333, 15.988412], [3.809609, 1.217271, 17.812352], [6.525674, -1.465108, 17.812352], [3.7905, 6.670776, 17.812352], [6.526807, 3.953578, 17.849702], [6.544783, 6.673041, 17.812352], [5.145281, 2.590051, 0.010557], [5.163281, 5.335103, 0.010557], [2.453672, -0.146278, 0.010557], [7.908332, 5.317104, 0.010557], [5.167641, -0.123918, 0.010557], [6.526807, 3.953578, 1.913758], [6.544783, 6.673041, 1.951109], [3.809609, 1.217271, 1.951109], [6.525674, -1.465108, 1.951109], [3.7905, 6.670776, 1.951109], [7.884562, 5.296053, 3.775049], [5.167641, -0.123918, 4.09228], [10.605713, 5.329432, 3.775049], [5.184331, 5.311333, 3.775049], [2.432621, -0.122508, 3.775049], [3.279008, -0.404637, 13.646222], [8.166691, 6.14244, 13.646222], [4.886923, 1.764716, 13.646222], [4.337945, 5.593462, 13.646222], [6.526807, 3.953578, 13.963454], [5.167641, -0.123918, 11.784931], [7.353997, -1.741215, 11.822282], [4.066608, 7.499099, 11.822282], [6.268675, 5.844717, 11.822282], [2.981285, 1.493379, 11.822282], [4.369047, 5.599847, 9.88173], [6.526807, 3.953578, 9.88173], [3.247905, -0.411023, 9.88173], [8.173077, 6.111337, 9.88173], [4.880537, 1.795818, 9.88173], [6.268675, 5.844717, 7.941179], [8.417947, 4.211709, 7.941179], [5.167641, -0.123918, 7.978529], [7.353997, -1.741215, 7.941179], [4.066608, 7.499099, 7.941179], [8.166691, 6.14244, 6.117239], [4.886923, 1.764716, 6.117239], [4.337945, 5.593462, 6.117239], [6.526807, 3.953578, 5.800007], [3.279008, -0.404637, 6.117239]]}, "relaxed_by_dft_angstrom": {"symbols": ["Ir", "Ir", "Ir", "Ir", "Ir", "Ir", "Ir", "Ir", "Ir", "Ir", "Ir", "Ir", "Ir", "Ir", "Ir", "Ir", "Ir", "Ir", "Ir", "Ir", "Ir", "Ir", "Ir", "Ir", "Ir", "Ir", "Ir", "Ir", "Ir", "Ir", "Ir", "Ir", "Ir", "Ir", "Ir", "Ir", "Ir", "Ir", "Ir", "Ir", "Ir", "Ir", "Ir", "Ir", "Ir", "Ir", "Ir", "Ir", "Ir", "Ir", "Ir", "Ir", "Ir", "Ir", "Ir", "Ir", "Ir", "Ir", "Ir", "Ir", "Ir", "Ir", "Ir", "Ir", "Ir", "Ir", "Ir", "Ir", "Ir", "Ir", "Ir", "Ir", "Ir", "Ir", "Ir", "Ir", "Ir", "Ir", "Ir", "Ir", "Ir", "Ir", "Ir", "Ir", "Ir", "Ir", "Ir", "Ir", "Ir", "Ir", "Ir", "Ir", "Ir", "Ir", "Ir", "Ir", "Ir", "Ir", "Ir", "Ir"], "cell": [[8.154992, -2.718331, 0.0], [2.718331, 8.154992, 0.0], [0.0, 0.0, 19.742347]], "positions": [[7.865153, 2.603709, 15.983726], [2.440014, 2.573593, 15.983726], [2.449311, 5.312743, 15.682297], [10.6136, 5.333562, 15.983726], [7.906791, -0.133215, 15.983726], [9.245065, 3.939714, 17.816156], [3.808549, 3.967441, 17.816156], [6.512943, 1.235319, 17.816156], [1.090145, 1.235247, 17.852716], [9.259001, 1.235174, 17.816156], [10.582597, 5.306765, 0.010557], [7.879994, -0.102212, 0.010557], [7.89195, 2.572706, 0.010557], [2.471017, 2.60039, 0.010557], [2.449311, 5.312743, 0.010557], [1.090145, 1.235247, 1.910745], [9.259001, 1.235174, 1.947305], [9.245065, 3.939714, 1.947305], [3.808549, 3.967441, 1.947305], [6.512943, 1.235319, 1.947305], [2.440014, 2.573593, 3.779735], [2.449311, 5.312743, 4.081163], [5.176938, 2.615231, 3.779735], [7.906791, -0.133215, 3.779735], [7.865153, 2.603709, 3.779735], [8.723705, 2.317525, 13.650908], [2.726198, 3.432145, 13.650908], [10.327416, 4.47501, 13.650908], [7.04824, 0.152968, 13.650908], [1.090145, 1.235247, 13.952337], [2.449311, 5.312743, 11.781919], [4.632236, 3.692879, 11.818478], [6.787506, 2.059006, 11.818478], [8.984439, 0.411487, 11.818478], [8.421378, 4.214276, 11.818478], [7.088279, 0.161693, 9.88173], [1.090145, 1.235247, 9.88173], [8.683665, 2.308801, 9.88173], [2.734922, 3.392105, 9.88173], [10.318692, 4.51505, 9.88173], [8.984439, 0.411487, 7.944983], [2.984717, 1.495946, 7.944983], [2.449311, 5.312743, 7.981542], [4.632236, 3.692879, 7.944983], [6.787506, 2.059006, 7.944983], [2.726198, 3.432145, 6.112553], [10.327416, 4.47501, 6.112553], [7.04824, 0.152968, 6.112553], [1.090145, 1.235247, 5.811124], [8.723705, 2.317525, 6.112553], [2.428492, -0.114621, 15.983726], [7.876675, 5.291924, 15.983726], [5.167641, -0.123918, 15.682297], [5.176938, 2.615231, 15.983726], [5.188461, 5.303446, 15.983726], [3.808404, 1.221383, 17.816156], [6.526879, -1.46922, 17.816156], [3.794613, 6.671981, 17.816156], [6.526807, 3.953578, 17.852716], [6.540671, 6.671836, 17.816156], [5.145935, 2.588434, 0.010557], [5.161664, 5.334449, 0.010557], [2.455289, -0.145625, 0.010557], [7.907679, 5.318721, 0.010557], [5.167641, -0.123918, 0.010557], [6.526807, 3.953578, 1.910745], [6.540671, 6.671836, 1.947305], [3.808404, 1.221383, 1.947305], [6.526879, -1.46922, 1.947305], [3.794613, 6.671981, 1.947305], [7.876675, 5.291924, 3.779735], [5.167641, -0.123918, 4.081163], [10.6136, 5.333562, 3.779735], [5.188461, 5.303446, 3.779735], [2.428492, -0.114621, 3.779735], [3.287043, -0.400805, 13.650908], [8.162859, 6.150475, 13.650908], [4.890755, 1.75668, 13.650908], [4.329909, 5.58963, 13.650908], [6.526807, 3.953578, 13.952337], [5.167641, -0.123918, 11.781919], [7.350566, -1.743783, 11.818478], [4.069175, 7.495668, 11.818478], [6.266108, 5.848149, 11.818478], [2.984717, 1.495946, 11.818478], [4.369949, 5.598354, 9.88173], [6.526807, 3.953578, 9.88173], [3.247004, -0.40953, 9.88173], [8.171584, 6.110436, 9.88173], [4.88203, 1.796719, 9.88173], [6.266108, 5.848149, 7.944983], [8.421378, 4.214276, 7.944983], [5.167641, -0.123918, 7.981542], [7.350566, -1.743783, 7.944983], [4.069175, 7.495668, 7.944983], [8.162859, 6.150475, 6.112553], [4.890755, 1.75668, 6.112553], [4.329909, 5.58963, 6.112553], [6.526807, 3.953578, 5.811124], [3.287043, -0.400805, 6.112553]]}}, {"cell": "Σ5(100) twist boundary with one V", "site": "in place of one Ir, 0.1 Å from site 3, with like sites only 2.70 Å apart, 12 neighbours at 2.58–2.78 Å and the next at 3.80", "energy_from_the_grain_eV": -0.205, "dft_version": "0.2.0", "k_mesh": [4, 4, 2], "energy_eV": -1185830.0928320421, "stress_GPa": [[1.4688, -0.0284, -0.1076], [-0.0284, 1.3984, -0.1238], [-0.1076, -0.1238, 0.5483]], "total_site_moment_bohr_magnetons": 0.0, "start_made_by": "relaxation in the learned potential PET-OMat", "start_angstrom": {"symbols": ["Ir", "Ir", "Ir", "Ir", "Ir", "Ir", "Ir", "Ir", "Ir", "Ir", "Ir", "Ir", "Ir", "Ir", "Ir", "Ir", "Ir", "Ir", "Ir", "Ir", "Ir", "Ir", "Ir", "Ir", "Ir", "Ir", "Ir", "Ir", "Ir", "Ir", "Ir", "Ir", "V", "Ir", "Ir", "Ir", "Ir", "Ir", "Ir", "Ir", "Ir", "Ir", "Ir", "Ir", "Ir", "Ir", "Ir", "Ir", "Ir", "Ir", "Ir", "Ir", "Ir", "Ir", "Ir", "Ir", "Ir", "Ir", "Ir", "Ir", "Ir", "Ir", "Ir", "Ir", "Ir", "Ir", "Ir", "Ir", "Ir", "Ir", "Ir", "Ir", "Ir", "Ir", "Ir", "Ir", "Ir", "Ir", "Ir", "Ir", "Ir", "Ir", "Ir", "Ir", "Ir", "Ir", "Ir", "Ir", "Ir", "Ir", "Ir", "Ir", "Ir", "Ir", "Ir", "Ir", "Ir", "Ir", "Ir", "Ir"], "cell": [[8.154992, -2.718331, 0.0], [2.718331, 8.154992, 0.0], [0.0, 0.0, 19.742347]], "positions": [[7.869408, 2.614644, 15.977527], [2.446112, 2.582301, 15.984906], [2.46554, 5.324719, 15.710063], [10.62009, 5.347755, 15.981463], [7.917294, -0.11578, 15.986581], [9.251637, 3.948088, 17.813768], [3.817184, 3.974268, 17.817018], [6.517947, 1.244656, 17.815105], [1.097606, 1.246118, 17.85448], [9.265485, 1.248127, 17.816042], [10.590742, 5.313705, 0.012567], [7.884316, -0.09469, 0.01195], [7.89736, 2.58155, 0.01227], [2.477384, 2.60967, 0.013378], [2.455819, 5.320863, 0.014576], [1.09524, 1.243723, 1.914831], [9.263771, 1.242697, 1.950932], [9.250453, 3.946734, 1.950736], [3.815282, 3.975095, 1.951273], [6.519399, 1.243003, 1.952205], [2.446067, 2.582978, 3.782914], [2.450906, 5.324123, 4.090604], [5.182353, 2.621921, 3.786774], [7.91332, -0.126536, 3.787522], [7.871399, 2.611145, 3.784997], [8.695995, 2.313104, 13.631121], [2.717588, 3.439359, 13.651138], [10.314659, 4.478688, 13.654051], [7.040668, 0.145885, 13.636772], [1.094911, 1.245918, 13.949333], [2.412386, 5.319978, 11.78838], [4.661341, 3.670031, 11.837111], [6.768245, 2.044121, 11.865302], [8.957171, 0.429135, 11.819177], [8.388071, 4.181249, 11.828616], [7.081004, 0.180411, 9.904119], [1.087565, 1.23642, 9.887285], [8.662234, 2.304454, 9.894483], [2.736832, 3.388922, 9.894175], [10.308345, 4.515589, 9.889276], [8.977001, 0.411368, 7.957238], [2.968008, 1.495317, 7.942214], [2.454859, 5.310323, 7.986987], [4.629054, 3.68782, 7.956808], [6.784153, 2.058508, 7.95596], [2.722767, 3.432596, 6.119324], [10.324286, 4.480545, 6.120563], [7.047043, 0.153021, 6.122002], [1.096816, 1.237809, 5.81916], [8.720595, 2.319758, 6.121834], [2.436945, -0.103174, 15.985207], [7.883015, 5.302139, 15.984427], [5.178063, -0.117753, 15.681937], [5.184963, 2.624405, 15.979174], [5.195202, 5.314867, 15.98615], [3.81581, 1.231589, 17.816979], [6.534744, -1.460297, 17.816137], [3.801973, 6.681591, 17.815681], [6.534658, 3.964837, 17.849648], [6.547905, 6.681415, 17.816711], [5.153498, 2.598326, 0.013294], [5.168364, 5.343255, 0.014032], [2.460781, -0.137002, 0.011647], [7.91442, 5.327511, 0.012592], [5.1745, -0.114684, 0.014235], [6.532712, 3.96137, 1.915385], [6.545727, 6.679978, 1.951075], [3.814349, 1.229594, 1.950961], [6.532558, -1.462384, 1.951828], [3.800965, 6.680007, 1.951424], [7.882105, 5.298938, 3.784094], [5.171542, -0.116816, 4.087364], [10.620248, 5.340913, 3.786059], [5.192874, 5.311275, 3.787902], [2.436066, -0.106275, 3.783578], [3.287088, -0.416143, 13.650897], [8.151819, 6.146762, 13.644252], [4.897211, 1.74928, 13.643101], [4.310848, 5.586256, 13.655665], [6.5208, 3.941472, 13.907779], [5.182356, -0.101498, 11.781751], [7.353661, -1.726484, 11.823035], [4.061792, 7.495199, 11.826467], [6.253927, 5.822706, 11.823866], [3.002378, 1.489708, 11.827959], [4.361432, 5.591689, 9.895467], [6.523062, 3.93444, 9.903793], [3.243921, -0.414534, 9.891989], [8.167409, 6.110371, 9.892559], [4.902205, 1.797438, 9.911229], [6.264217, 5.854864, 7.952474], [8.414817, 4.213139, 7.955842], [5.164429, -0.12154, 7.992861], [7.348973, -1.756977, 7.943609], [4.068051, 7.491104, 7.954867], [8.159132, 6.152301, 6.119029], [4.886567, 1.755974, 6.120716], [4.321648, 5.58603, 6.122093], [6.52229, 3.95572, 5.819869], [3.284752, -0.410705, 6.11993]]}, "relaxed_by_dft_angstrom": {"symbols": ["Ir", "Ir", "Ir", "Ir", "Ir", "Ir", "Ir", "Ir", "Ir", "Ir", "Ir", "Ir", "Ir", "Ir", "Ir", "Ir", "Ir", "Ir", "Ir", "Ir", "Ir", "Ir", "Ir", "Ir", "Ir", "Ir", "Ir", "Ir", "Ir", "Ir", "Ir", "Ir", "V", "Ir", "Ir", "Ir", "Ir", "Ir", "Ir", "Ir", "Ir", "Ir", "Ir", "Ir", "Ir", "Ir", "Ir", "Ir", "Ir", "Ir", "Ir", "Ir", "Ir", "Ir", "Ir", "Ir", "Ir", "Ir", "Ir", "Ir", "Ir", "Ir", "Ir", "Ir", "Ir", "Ir", "Ir", "Ir", "Ir", "Ir", "Ir", "Ir", "Ir", "Ir", "Ir", "Ir", "Ir", "Ir", "Ir", "Ir", "Ir", "Ir", "Ir", "Ir", "Ir", "Ir", "Ir", "Ir", "Ir", "Ir", "Ir", "Ir", "Ir", "Ir", "Ir", "Ir", "Ir", "Ir", "Ir", "Ir"], "cell": [[8.154992, -2.718331, 0.0], [2.718331, 8.154992, 0.0], [0.0, 0.0, 19.742347]], "positions": [[7.876715, 2.615559, 15.978305], [2.451016, 2.583043, 15.983461], [2.468777, 5.326544, 15.701641], [10.620049, 5.347818, 15.980671], [7.918556, -0.110818, 15.986195], [9.253107, 3.948071, 17.812849], [3.818849, 3.976564, 17.816587], [6.518189, 1.24721, 17.81469], [1.098093, 1.246871, 17.852226], [9.268216, 1.247786, 17.816855], [10.591562, 5.314831, 0.011419], [7.886587, -0.093249, 0.012196], [7.897476, 2.582755, 0.012293], [2.478078, 2.609594, 0.012914], [2.455624, 5.321145, 0.012621], [1.096272, 1.2443, 1.913954], [9.26487, 1.244118, 1.952215], [9.251426, 3.948531, 1.950077], [3.815972, 3.975468, 1.951591], [6.520158, 1.244514, 1.950991], [2.447329, 2.584427, 3.782638], [2.450838, 5.323371, 4.086965], [5.182456, 2.621419, 3.787208], [7.911523, -0.124874, 3.78652], [7.871576, 2.612091, 3.785815], [8.697744, 2.310877, 13.63059], [2.715758, 3.435346, 13.64911], [10.312989, 4.478274, 13.651989], [7.043243, 0.148585, 13.636419], [1.089943, 1.24179, 13.946855], [2.408618, 5.319359, 11.787509], [4.661293, 3.665039, 11.837089], [6.76128, 2.04853, 11.900195], [8.958394, 0.431566, 11.820273], [8.380836, 4.17795, 11.829249], [7.079158, 0.180171, 9.901527], [1.087333, 1.236013, 9.887235], [8.659281, 2.303357, 9.891876], [2.737993, 3.386783, 9.892113], [10.30368, 4.518066, 9.890915], [8.974327, 0.410942, 7.959243], [2.967935, 1.497238, 7.944191], [2.454999, 5.309413, 7.985839], [4.630613, 3.687329, 7.955114], [6.783458, 2.058097, 7.95622], [2.722625, 3.429449, 6.119604], [10.325213, 4.484403, 6.120847], [7.049773, 0.14935, 6.122263], [1.098205, 1.233164, 5.813516], [8.722133, 2.319047, 6.12308], [2.434757, -0.102975, 15.981704], [7.884419, 5.302753, 15.983761], [5.175623, -0.117826, 15.686742], [5.186824, 2.625041, 15.979275], [5.194227, 5.315693, 15.985282], [3.816284, 1.229997, 17.814807], [6.536004, -1.456575, 17.813747], [3.801971, 6.683452, 17.815585], [6.539119, 3.965409, 17.849723], [6.550887, 6.681647, 17.815353], [5.152917, 2.599004, 0.011049], [5.169099, 5.343467, 0.012405], [2.462211, -0.136893, 0.010531], [7.915705, 5.328876, 0.012666], [5.175684, -0.113327, 0.012055], [6.532915, 3.962982, 1.916058], [6.546525, 6.680891, 1.949851], [3.816587, 1.230185, 1.950882], [6.533372, -1.462202, 1.950678], [3.800393, 6.680029, 1.94987], [7.881817, 5.300256, 3.784404], [5.171931, -0.116842, 4.090708], [10.620529, 5.339651, 3.784877], [5.191417, 5.31419, 3.787472], [2.43791, -0.104939, 3.781487], [3.283026, -0.415701, 13.649829], [8.157386, 6.147604, 13.646212], [4.89215, 1.747754, 13.64823], [4.307978, 5.587025, 13.654882], [6.517047, 3.94574, 13.910182], [5.1875, -0.101463, 11.785365], [7.353611, -1.722379, 11.822292], [4.059691, 7.492583, 11.824875], [6.258855, 5.815433, 11.828499], [3.003004, 1.487143, 11.826244], [4.36042, 5.58995, 9.898886], [6.521056, 3.929925, 9.902776], [3.242781, -0.421071, 9.89145], [8.164349, 6.106102, 9.893294], [4.900963, 1.793488, 9.907429], [6.2642, 5.854527, 7.948823], [8.412372, 4.210558, 7.954706], [5.164149, -0.118884, 7.992259], [7.34542, -1.75713, 7.946338], [4.067198, 7.490324, 7.957033], [8.160813, 6.151943, 6.119734], [4.885001, 1.755764, 6.11964], [4.321431, 5.589384, 6.122248], [6.522185, 3.955218, 5.827211], [3.280627, -0.41161, 6.120364]]}}, {"cell": "Σ5(100) twist boundary with one V", "site": "in place of one Ir, 0.0 Å from site 1, with like sites only 2.50 Å apart, 10 neighbours at 2.43–2.77 Å and the next at 3.48", "energy_from_the_grain_eV": 0.166, "dft_version": "0.2.0", "k_mesh": [4, 4, 2], "energy_eV": -1185829.7211786187, "stress_GPa": [[1.3643, -0.0123, -0.257], [-0.0123, 1.4075, 0.046], [-0.257, 0.046, 0.6108]], "total_site_moment_bohr_magnetons": 0.0, "start_made_by": "relaxation in the learned potential PET-OMat", "start_angstrom": {"symbols": ["Ir", "Ir", "Ir", "Ir", "Ir", "Ir", "Ir", "Ir", "Ir", "Ir", "Ir", "Ir", "Ir", "Ir", "Ir", "Ir", "Ir", "Ir", "Ir", "Ir", "Ir", "Ir", "Ir", "Ir", "Ir", "Ir", "Ir", "Ir", "Ir", "Ir", "Ir", "Ir", "Ir", "Ir", "Ir", "Ir", "Ir", "Ir", "Ir", "Ir", "Ir", "Ir", "Ir", "Ir", "Ir", "Ir", "Ir", "V", "Ir", "Ir", "Ir", "Ir", "Ir", "Ir", "Ir", "Ir", "Ir", "Ir", "Ir", "Ir", "Ir", "Ir", "Ir", "Ir", "Ir", "Ir", "Ir", "Ir", "Ir", "Ir", "Ir", "Ir", "Ir", "Ir", "Ir", "Ir", "Ir", "Ir", "Ir", "Ir", "Ir", "Ir", "Ir", "Ir", "Ir", "Ir", "Ir", "Ir", "Ir", "Ir", "Ir", "Ir", "Ir", "Ir", "Ir", "Ir", "Ir", "Ir", "Ir", "Ir"], "cell": [[8.154992, -2.718331, 0.0], [2.718331, 8.154992, 0.0], [0.0, 0.0, 19.742347]], "positions": [[7.864161, 2.608071, 15.988931], [2.436607, 2.57852, 15.988984], [2.448929, 5.31723, 15.683373], [10.610118, 5.337902, 15.988163], [7.905486, -0.128886, 15.988257], [9.241079, 3.944751, 17.822564], [3.806922, 3.971585, 17.823143], [6.510997, 1.239513, 17.822488], [1.085383, 1.239077, 17.858563], [9.256185, 1.238557, 17.823777], [10.578056, 5.311169, 0.019607], [7.875881, -0.098501, 0.022466], [7.888137, 2.577207, 0.020192], [2.46623, 2.605244, 0.017798], [2.443387, 5.316814, 0.019736], [1.092071, 1.233756, 1.918372], [9.256556, 1.242183, 1.957363], [9.238883, 3.944944, 1.960769], [3.80335, 3.9686, 1.958029], [6.511672, 1.234652, 1.957963], [2.429418, 2.574344, 3.791862], [2.445014, 5.325806, 4.076693], [5.171547, 2.612228, 3.783916], [7.886425, -0.122111, 3.830618], [7.85138, 2.603358, 3.793225], [8.726695, 2.32075, 13.656133], [2.728449, 3.434636, 13.651801], [10.337789, 4.479926, 13.651821], [7.052884, 0.154252, 13.652783], [1.095879, 1.236968, 13.956139], [2.450893, 5.317115, 11.783276], [4.631114, 3.690827, 11.816971], [6.792488, 2.060123, 11.816878], [8.987859, 0.414564, 11.816576], [8.426118, 4.216466, 11.824106], [7.096008, 0.162578, 9.8798], [1.092044, 1.24055, 9.876672], [8.68644, 2.307772, 9.879929], [2.755528, 3.396301, 9.891015], [10.324463, 4.49611, 9.903831], [8.964779, 0.4129, 7.917761], [2.993046, 1.499625, 7.946515], [2.450484, 5.321903, 7.988121], [4.642283, 3.686005, 7.941192], [6.799136, 2.032903, 7.916769], [2.717388, 3.443147, 6.114252], [10.336118, 4.491629, 6.119608], [7.039829, 0.153416, 6.116872], [1.05765, 1.262672, 5.848555], [8.73482, 2.311081, 6.111274], [2.427292, -0.11093, 15.988213], [7.873643, 5.297378, 15.98986], [5.166723, -0.120417, 15.684207], [5.173759, 2.6183, 15.988318], [5.187076, 5.307638, 15.988399], [3.804812, 1.226466, 17.822414], [6.522847, -1.464666, 17.823115], [3.788674, 6.673932, 17.822223], [6.524412, 3.958898, 17.859475], [6.533811, 6.677995, 17.825921], [5.142218, 2.593229, 0.017173], [5.155837, 5.338923, 0.018785], [2.448282, -0.138783, 0.019228], [7.90382, 5.323381, 0.019699], [5.163841, -0.118801, 0.019664], [6.521945, 3.955656, 1.918946], [6.52837, 6.673098, 1.948771], [3.799575, 1.227116, 1.956793], [6.521555, -1.457973, 1.961379], [3.786253, 6.676769, 1.960757], [7.867601, 5.300154, 3.784528], [5.191141, -0.121163, 4.107431], [10.60684, 5.350927, 3.790336], [5.187958, 5.305068, 3.787793], [2.427088, -0.111536, 3.790458], [3.293982, -0.400534, 13.653308], [8.168239, 6.151516, 13.654782], [4.894363, 1.758148, 13.652891], [4.334562, 5.59109, 13.652325], [6.525551, 3.953104, 13.953485], [5.174502, -0.122236, 11.779664], [7.357013, -1.741744, 11.816946], [4.080899, 7.500776, 11.816405], [6.273634, 5.845428, 11.819024], [2.990323, 1.497424, 11.820225], [4.376933, 5.602042, 9.882563], [6.535505, 3.974148, 9.898864], [3.241879, -0.405566, 9.89067], [8.187238, 6.11434, 9.875918], [4.89317, 1.797751, 9.876221], [6.278423, 5.84703, 7.951568], [8.428708, 4.217174, 7.94318], [5.205932, -0.118148, 7.968423], [7.362813, -1.702989, 7.903313], [4.076307, 7.504961, 7.948668], [8.174124, 6.174168, 6.11247], [4.904628, 1.739174, 6.112326], [4.334662, 5.593766, 6.120698], [6.522924, 3.924972, 5.829412], [3.306732, -0.405286, 6.112811]]}, "relaxed_by_dft_angstrom": {"symbols": ["Ir", "Ir", "Ir", "Ir", "Ir", "Ir", "Ir", "Ir", "Ir", "Ir", "Ir", "Ir", "Ir", "Ir", "Ir", "Ir", "Ir", "Ir", "Ir", "Ir", "Ir", "Ir", "Ir", "Ir", "Ir", "Ir", "Ir", "Ir", "Ir", "Ir", "Ir", "Ir", "Ir", "Ir", "Ir", "Ir", "Ir", "Ir", "Ir", "Ir", "Ir", "Ir", "Ir", "Ir", "Ir", "Ir", "Ir", "V", "Ir", "Ir", "Ir", "Ir", "Ir", "Ir", "Ir", "Ir", "Ir", "Ir", "Ir", "Ir", "Ir", "Ir", "Ir", "Ir", "Ir", "Ir", "Ir", "Ir", "Ir", "Ir", "Ir", "Ir", "Ir", "Ir", "Ir", "Ir", "Ir", "Ir", "Ir", "Ir", "Ir", "Ir", "Ir", "Ir", "Ir", "Ir", "Ir", "Ir", "Ir", "Ir", "Ir", "Ir", "Ir", "Ir", "Ir", "Ir", "Ir", "Ir", "Ir", "Ir"], "cell": [[8.154992, -2.718331, 0.0], [2.718331, 8.154992, 0.0], [0.0, 0.0, 19.742347]], "positions": [[7.860377, 2.608579, 15.987178], [2.431409, 2.58008, 15.991225], [2.447844, 5.315472, 15.684677], [10.605934, 5.337922, 15.987724], [7.898707, -0.128224, 15.990163], [9.235643, 3.94591, 17.822284], [3.79984, 3.973258, 17.821646], [6.506169, 1.240089, 17.822488], [1.080792, 1.239605, 17.858994], [9.250413, 1.239976, 17.824169], [10.572443, 5.313458, 0.020722], [7.870418, -0.097757, 0.023737], [7.882273, 2.577481, 0.020495], [2.459578, 2.60591, 0.019717], [2.436568, 5.318664, 0.021686], [1.083434, 1.237847, 1.924273], [9.253848, 1.242273, 1.957969], [9.231815, 3.947965, 1.95979], [3.797605, 3.971624, 1.957526], [6.503313, 1.237569, 1.95855], [2.426413, 2.579261, 3.790351], [2.441338, 5.321239, 4.078141], [5.164243, 2.61452, 3.785552], [7.864643, -0.113294, 3.841217], [7.848085, 2.60337, 3.791779], [8.730488, 2.321715, 13.656019], [2.738783, 3.429652, 13.653105], [10.341838, 4.476339, 13.652863], [7.06002, 0.155163, 13.651784], [1.103614, 1.234799, 13.952275], [2.459899, 5.310458, 11.786403], [4.641633, 3.689842, 11.81865], [6.798966, 2.06044, 11.81378], [8.991234, 0.414505, 11.816543], [8.432891, 4.216286, 11.821562], [7.101147, 0.163253, 9.879552], [1.098291, 1.238795, 9.877821], [8.694641, 2.306133, 9.879092], [2.763739, 3.394427, 9.890898], [10.330196, 4.493869, 9.90465], [8.974816, 0.411142, 7.919224], [2.998668, 1.49619, 7.946121], [2.452498, 5.319266, 7.986771], [4.649876, 3.688766, 7.940703], [6.800688, 2.037065, 7.9108], [2.720013, 3.442369, 6.112362], [10.346428, 4.49207, 6.121331], [7.051656, 0.14051, 6.113573], [1.059975, 1.264951, 5.852873], [8.7355, 2.314471, 6.110828], [2.422471, -0.111377, 15.987442], [7.869102, 5.299673, 15.991437], [5.161991, -0.120895, 15.682286], [5.168494, 2.618582, 15.988951], [5.179816, 5.309916, 15.992099], [3.800095, 1.226823, 17.822181], [6.517999, -1.464311, 17.825159], [3.782427, 6.674356, 17.82404], [6.518536, 3.959603, 17.858962], [6.529283, 6.67891, 17.827888], [5.134602, 2.593003, 0.016454], [5.149158, 5.340043, 0.019001], [2.443049, -0.139261, 0.019159], [7.897355, 5.323025, 0.020759], [5.158129, -0.118033, 0.018825], [6.514699, 3.955613, 1.91708], [6.524516, 6.674949, 1.951874], [3.791315, 1.225052, 1.95715], [6.514247, -1.453203, 1.96602], [3.780661, 6.679236, 1.964474], [7.858181, 5.296787, 3.78338], [5.175294, -0.124767, 4.089846], [10.593766, 5.348896, 3.78901], [5.183206, 5.306237, 3.789162], [2.415189, -0.103395, 3.798235], [3.299381, -0.399382, 13.655746], [8.173775, 6.149965, 13.655865], [4.899729, 1.760053, 13.650034], [4.343069, 5.591632, 13.650992], [6.529551, 3.956186, 13.955098], [5.183563, -0.122215, 11.77849], [7.362684, -1.742543, 11.816135], [4.082666, 7.500851, 11.820296], [6.279284, 5.848124, 11.820745], [2.997958, 1.497849, 11.817942], [4.385041, 5.602123, 9.8823], [6.543527, 3.973189, 9.894866], [3.245501, -0.406843, 9.890712], [8.190828, 6.113115, 9.873963], [4.898119, 1.797317, 9.872333], [6.289164, 5.84834, 7.945434], [8.435613, 4.214466, 7.942745], [5.209202, -0.122545, 7.967776], [7.373065, -1.706301, 7.90242], [4.081765, 7.507018, 7.947271], [8.19243, 6.177184, 6.105436], [4.909443, 1.73798, 6.112043], [4.339341, 5.594417, 6.122158], [6.522456, 3.911265, 5.835702], [3.3211, -0.410576, 6.106537]]}}, {"cell": "Σ5(100) twist boundary with one V", "site": "in place of one Ir, 0.0 Å from site 4, 12 neighbours at 2.68–2.69 Å and the next at 3.81", "energy_from_the_grain_eV": 0.275, "dft_version": "0.2.0", "k_mesh": [4, 4, 2], "energy_eV": -1185829.6147577297, "stress_GPa": [[1.4904, 0.0, -0.0], [0.0, 1.4904, -0.0], [-0.0, -0.0, 0.3305]], "total_site_moment_bohr_magnetons": -0.0, "start_made_by": "relaxation in the learned potential PET-OMat", "start_angstrom": {"symbols": ["Ir", "Ir", "Ir", "Ir", "Ir", "Ir", "Ir", "Ir", "Ir", "Ir", "Ir", "Ir", "Ir", "Ir", "Ir", "Ir", "Ir", "Ir", "Ir", "Ir", "Ir", "Ir", "Ir", "Ir", "Ir", "Ir", "Ir", "Ir", "Ir", "Ir", "Ir", "Ir", "Ir", "Ir", "Ir", "Ir", "Ir", "Ir", "Ir", "Ir", "Ir", "Ir", "Ir", "Ir", "Ir", "Ir", "Ir", "Ir", "Ir", "Ir", "Ir", "Ir", "Ir", "Ir", "Ir", "Ir", "Ir", "Ir", "Ir", "Ir", "Ir", "Ir", "Ir", "Ir", "V", "Ir", "Ir", "Ir", "Ir", "Ir", "Ir", "Ir", "Ir", "Ir", "Ir", "Ir", "Ir", "Ir", "Ir", "Ir", "Ir", "Ir", "Ir", "Ir", "Ir", "Ir", "Ir", "Ir", "Ir", "Ir", "Ir", "Ir", "Ir", "Ir", "Ir", "Ir", "Ir", "Ir", "Ir", "Ir"], "cell": [[8.154992, -2.718331, 0.0], [2.718331, 8.154992, 0.0], [0.0, 0.0, 19.742347]], "positions": [[7.871262, 2.609271, 15.987547], [2.438638, 2.582454, 15.987547], [2.450028, 5.316212, 15.681679], [10.61641, 5.331639, 15.987547], [7.906916, -0.130333, 15.994694], [9.240796, 3.943885, 17.822537], [3.814253, 3.970207, 17.822537], [6.494072, 1.221336, 17.837727], [1.090863, 1.238716, 17.86276], [9.259015, 1.233655, 17.822537], [10.562077, 5.318879, 0.015299], [7.850379, -0.096455, 0.015299], [7.884022, 2.554937, 0.015299], [2.492972, 2.595213, 0.015299], [2.450028, 5.316212, 0.015299], [1.090863, 1.238716, 1.910186], [9.259015, 1.233655, 1.950408], [9.240796, 3.943885, 1.950408], [3.814253, 3.970207, 1.950408], [6.494072, 1.221336, 1.935218], [2.438638, 2.582454, 3.785398], [2.450028, 5.316212, 4.091265], [5.178242, 2.618107, 3.778251], [7.906916, -0.130333, 3.778251], [7.871262, 2.609271, 3.785398], [8.722852, 2.32413, 13.656332], [2.723779, 3.434044, 13.656332], [10.33127, 4.480049, 13.656332], [7.048601, 0.158115, 13.661072], [1.090863, 1.238716, 13.95742], [2.450028, 5.316212, 11.785714], [4.630514, 3.694301, 11.824145], [6.786763, 2.062994, 11.825241], [8.983109, 0.417395, 11.824145], [8.424534, 4.219792, 11.824145], [7.087794, 0.165825, 9.886473], [1.090863, 1.238716, 9.886473], [8.682849, 2.313663, 9.886473], [2.734246, 3.394041, 9.886473], [10.320802, 4.520052, 9.886473], [8.983109, 0.417395, 7.948801], [2.984915, 1.497955, 7.947704], [2.450028, 5.316212, 7.987232], [4.630514, 3.694301, 7.948801], [6.786763, 2.062994, 7.947704], [2.723779, 3.434044, 6.116614], [10.33127, 4.480049, 6.116614], [7.048601, 0.158115, 6.111874], [1.090863, 1.238716, 5.815526], [8.722852, 2.32413, 6.116614], [2.429802, -0.110566, 15.994694], [7.876806, 5.295985, 15.994694], [5.168359, -0.12045, 15.706665], [5.178242, 2.618107, 15.994694], [5.183786, 5.304822, 15.987547], [3.826573, 1.205264, 17.837727], [6.510144, -1.446163, 17.837727], [3.796033, 6.680436, 17.822537], [6.527524, 3.957046, 17.86276], [6.560976, 6.692757, 17.837727], [5.144364, 2.561571, 0.015299], [5.171027, 5.359155, 0.015299], [2.486338, -0.144444, 0.015299], [7.910684, 5.352522, 0.015299], [5.168359, -0.12045, 0.015299], [6.527524, 3.957046, 1.910186], [6.560976, 6.692757, 1.935218], [3.826573, 1.205264, 1.935218], [6.510144, -1.446163, 1.935218], [3.796033, 6.680436, 1.950408], [7.876806, 5.295985, 3.778251], [5.168359, -0.12045, 4.066279], [10.61641, 5.331639, 3.785398], [5.183786, 5.304822, 3.785398], [2.429802, -0.110566, 3.778251], [3.288118, -0.399015, 13.661072], [8.165255, 6.1543, 13.661072], [4.889794, 1.759791, 13.661072], [4.332196, 5.589962, 13.656332], [6.527524, 3.957046, 13.95742], [5.168359, -0.12045, 11.789959], [7.351804, -1.738854, 11.825241], [4.071939, 7.496698, 11.824145], [6.268285, 5.851097, 11.825241], [2.984915, 1.497955, 11.825241], [4.372199, 5.60043, 9.886473], [6.527524, 3.957046, 9.886473], [3.248923, -0.406725, 9.886473], [8.172965, 6.115107, 9.886473], [4.882084, 1.798986, 9.886473], [6.268285, 5.851097, 7.947704], [8.424534, 4.219792, 7.948801], [5.168359, -0.12045, 7.982986], [7.351804, -1.738854, 7.947704], [4.071939, 7.496698, 7.948801], [8.165255, 6.1543, 6.111874], [4.889794, 1.759791, 6.111874], [4.332196, 5.589962, 6.116614], [6.527524, 3.957046, 5.815526], [3.288118, -0.399015, 6.111874]]}, "relaxed_by_dft_angstrom": {"symbols": ["Ir", "Ir", "Ir", "Ir", "Ir", "Ir", "Ir", "Ir", "Ir", "Ir", "Ir", "Ir", "Ir", "Ir", "Ir", "Ir", "Ir", "Ir", "Ir", "Ir", "Ir", "Ir", "Ir", "Ir", "Ir", "Ir", "Ir", "Ir", "Ir", "Ir", "Ir", "Ir", "Ir", "Ir", "Ir", "Ir", "Ir", "Ir", "Ir", "Ir", "Ir", "Ir", "Ir", "Ir", "Ir", "Ir", "Ir", "Ir", "Ir", "Ir", "Ir", "Ir", "Ir", "Ir", "Ir", "Ir", "Ir", "Ir", "Ir", "Ir", "Ir", "Ir", "Ir", "Ir", "V", "Ir", "Ir", "Ir", "Ir", "Ir", "Ir", "Ir", "Ir", "Ir", "Ir", "Ir", "Ir", "Ir", "Ir", "Ir", "Ir", "Ir", "Ir", "Ir", "Ir", "Ir", "Ir", "Ir", "Ir", "Ir", "Ir", "Ir", "Ir", "Ir", "Ir", "Ir", "Ir", "Ir", "Ir", "Ir"], "cell": [[8.154992, -2.718331, 0.0], [2.718331, 8.154992, 0.0], [0.0, 0.0, 19.742347]], "positions": [[7.871262, 2.609271, 15.987547], [2.438638, 2.582454, 15.987547], [2.450028, 5.316212, 15.68168], [10.61641, 5.331639, 15.987547], [7.906916, -0.130333, 15.994694], [9.240795, 3.943885, 17.822537], [3.814253, 3.970207, 17.822537], [6.494072, 1.221336, 17.837727], [1.090863, 1.238716, 17.86276], [9.259015, 1.233656, 17.822537], [10.562077, 5.318879, 0.015299], [7.850379, -0.096455, 0.015299], [7.884022, 2.554937, 0.015299], [2.492972, 2.595213, 0.015299], [2.450028, 5.316212, 0.015299], [1.090863, 1.238716, 1.910186], [9.259015, 1.233656, 1.950408], [9.240795, 3.943885, 1.950408], [3.814253, 3.970207, 1.950408], [6.494072, 1.221336, 1.935218], [2.438638, 2.582454, 3.785398], [2.450028, 5.316212, 4.091266], [5.178242, 2.618107, 3.778251], [7.906916, -0.130333, 3.778251], [7.871262, 2.609271, 3.785398], [8.722852, 2.32413, 13.656332], [2.723779, 3.434044, 13.656332], [10.33127, 4.480049, 13.656332], [7.0486, 0.158115, 13.661072], [1.090863, 1.238716, 13.95742], [2.450028, 5.316212, 11.785714], [4.630514, 3.694301, 11.824145], [6.786763, 2.062995, 11.825241], [8.983109, 0.417395, 11.824145], [8.424534, 4.219792, 11.824145], [7.087794, 0.165825, 9.886473], [1.090863, 1.238716, 9.886473], [8.682849, 2.313663, 9.886473], [2.734246, 3.394041, 9.886473], [10.320802, 4.520052, 9.886473], [8.983109, 0.417395, 7.948801], [2.984914, 1.497955, 7.947704], [2.450028, 5.316212, 7.987232], [4.630514, 3.694301, 7.948801], [6.786763, 2.062995, 7.947704], [2.723779, 3.434044, 6.116614], [10.33127, 4.480049, 6.116614], [7.0486, 0.158115, 6.111874], [1.090863, 1.238716, 5.815526], [8.722852, 2.32413, 6.116614], [2.429802, -0.110566, 15.994694], [7.876806, 5.295985, 15.994694], [5.168359, -0.12045, 15.706666], [5.178242, 2.618107, 15.994694], [5.183786, 5.304822, 15.987547], [3.826573, 1.205264, 17.837727], [6.510144, -1.446163, 17.837727], [3.796033, 6.680436, 17.822537], [6.527524, 3.957046, 17.86276], [6.560976, 6.692757, 17.837727], [5.144364, 2.561571, 0.015299], [5.171027, 5.359155, 0.015299], [2.486338, -0.144444, 0.015299], [7.910684, 5.352522, 0.015299], [5.168359, -0.12045, 0.015299], [6.527524, 3.957046, 1.910186], [6.560976, 6.692757, 1.935218], [3.826573, 1.205264, 1.935218], [6.510144, -1.446163, 1.935218], [3.796033, 6.680436, 1.950408], [7.876806, 5.295985, 3.778251], [5.168359, -0.12045, 4.06628], [10.61641, 5.331639, 3.785398], [5.183786, 5.304822, 3.785398], [2.429802, -0.110566, 3.778251], [3.288117, -0.399015, 13.661072], [8.165255, 6.154301, 13.661072], [4.889794, 1.759792, 13.661072], [4.332196, 5.589962, 13.656332], [6.527524, 3.957046, 13.95742], [5.168359, -0.12045, 11.789959], [7.351803, -1.738854, 11.825241], [4.071939, 7.496698, 11.824145], [6.268285, 5.851098, 11.825241], [2.984914, 1.497955, 11.825241], [4.372199, 5.60043, 9.886473], [6.527524, 3.957046, 9.886473], [3.248923, -0.406725, 9.886473], [8.172965, 6.115107, 9.886473], [4.882084, 1.798986, 9.886473], [6.268285, 5.851098, 7.947704], [8.424534, 4.219792, 7.948801], [5.168359, -0.12045, 7.982986], [7.351803, -1.738854, 7.947704], [4.071939, 7.496698, 7.948801], [8.165255, 6.154301, 6.111874], [4.889794, 1.759792, 6.111874], [4.332196, 5.589962, 6.116614], [6.527524, 3.957046, 5.815526], [3.288117, -0.399015, 6.111874]]}}], "run_times": ["r²SCAN equation of state in the DFT code (1 atoms): 7 s on 16 vCPUs (AMD EPYC).", "vibrations with the learned potential PET-OMat (108 atoms): 88 s on 16 vCPUs (AMD EPYC).", "search for sites, and vibrations, with the learned potential PET-OMat, 4 runs (88 to 108 atoms): 132 to 351 s each on 16 vCPUs (AMD EPYC).", "r²SCAN relaxation, 4 runs (88 to 108 atoms): 32 to 170 s each on 16 vCPUs (AMD EPYC, Intel Xeon).", "r²SCAN relaxation, 10 runs (88 to 108 atoms): 113 to 4,768 s each on 60 vCPUs (AMD EPYC, Intel Xeon).", "search for the boundary's structure with the learned potential PET-OMat, 3 runs (88 to 100 atoms): 63 to 69 s each on 16 vCPUs (AMD EPYC)."]}